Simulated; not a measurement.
{"material": "Ti in W at 800 K", "family": "solutes at the grain boundaries of liners, plugs and other chip metals", "design": {"metal": "W", "solute": "Ti", "kelvin": 800}, "subject": "A solute's segregation to high-angle grain boundaries of a metal", "method": "The DFT code: r²SCAN with PAW at 420 eV and Gaussian smearing of 0.2 eV, extrapolated to none, with spin where the host is Co, and a starting spin on solutes that may keep one. One solute lies in a crystal of 96 to 128 atoms, or at one of three high-angle boundaries in a periodic bicrystal of 80 to 112. The learned potential PET-OMat (or PET-MAD, for Ti, and for O and F in Co, Mo and W) picks up to four sites at each, and DFT relaxes them. The boundaries' widths, the harmonic vibrations and the thermal expansion come from such a potential. White and Coghlan's isotherm combines the sites. Each energy is corrected, from DFT's stress, for the strain that the cell would release if the grain could swell or the boundary widen. The boundary's stiffness is the potential's.", "check_against_measurements": {"summary": "No usable free energy of one solute was found measured in any of these metals, so the checks are on others. On fourteen pairs in Cu, Ni, Al, Pt and Nb, the change between two solutes was 0.28 eV off, against 0.46 for predicting no change, and on ten in Fe it was 0.55 against 0.35, mostly since P and S were 1.1 and 0.7 eV too strong, with nearly every large change in the right direction. The measured values were about 0.6 of ours, so the error grows with the strength. Four pairs in hcp metals were checked, which is too few for a verdict. Ca and Y in Mg (−0.37 and −0.25 eV) were near the −0.32 and −0.27 that we derived from single boundaries' profiles (Mouhib 2024, whose own value from the peak is about −0.16, and Robson 2016). Co and Cr in Zr were too strong by 1.2 and 0.5 eV, against tracer diffusion's −0.07 and 0 (Corvalán Moya 2007), and the cause is unchecked. In an as-grown Ru film, which needn't be at equilibrium, one impurity that segregates in our calculation wasn't enriched at the boundaries (Wang and co-workers). Nothing checks the deepest site or the added volume, and the clean boundaries' energies, which the reports print, failed a check against hot metals, by threefold in W and Mo.", "properties": {"free energy of segregation to the boundaries": {"bar": "unchecked", "least_change_taken_as_resolved": "0.7 eV"}}, "failed": {"a clean boundary's energy": "an error in a change of 0.60 in the logarithm, against a bar of 0.30 and 0.50 for predicting no change"}}, "limits": "Three ordered boundaries stand for a polycrystal's. The sites fill independently, so solutes neither attract nor repel one another, beyond their own images 5 to 10 Å away. Whether the solute would dissolve or precipitate isn't tested. A site is set aside if the boundary rebuilds around it and stays so without the solute. In the small cell one grain can slide about 1 Å towards a solute. Such sites are kept, and their number is rough. A solute with no preference comes out near −0.05 eV, since the sites that are counted can make several monolayers. The boundaries in Ti, hcp Co and Au include twins or other boundaries of low energy, since some that are more general rebuild in the potential. r²SCAN in the DFT code gives hcp Co a fault of −75 mJ/m², against a measured 27 (Korner 1983), and magnetises Pd, which is held nonmagnetic here. The causes are unchecked. A solute with spin starts from one state in each cell, and no lower one is sought. In test cells of non-magnetic metals, of which only Cu's had a grain boundary, other starts lowered none by more than 0.13 eV, except Co in Au (0.7 eV). At the twist boundaries of Ti and hcp Co, the k-mesh lacks some of the cell's symmetry along its long axis, which the DFT code may warn of. The effect wasn't measured.", "values": [{"property": "volume that one dissolved atom adds", "value": -0.501, "unit": "Å³"}, {"property": "free energy of segregation to the boundaries", "value": -0.013, "unit": "eV"}, {"property": "segregation energy at the deepest site that was calculated", "value": -0.035, "unit": "eV"}], "free_energy_of_segregation_eV_by_kelvin": {"400": 0.032, "500": 0.022, "600": 0.011, "700": -0.001, "800": -0.013, "900": -0.026}, "report": "W is bcc here, with a = 3.169 Å and a bulk modulus of 320 GPa.\nIn the grain, Ti (in place of one W, 14 neighbours at 2.75–3.16 Å and the next at 4.48) changes the volume by -0.50 Å³, or -3% of one W atom's. The learned potential PET-OMat relaxed that cell, and r²SCAN relaxed it further.\nThe energy to move one Ti from the grain to each site, without vibrations, so that a negative one attracts it. The learned potential PET-OMat picked and first relaxed these sites, and r²SCAN in the DFT code relaxed them further wherever its forces asked for that. A site's number names a place in that clean boundary, and is the same for every solute in this metal. Its count can take in other sites that are nearly alike.\n  Σ3(111) tilt, clean 2.58 J/m² at 0 K:\n    +0.06 eV, counted as 5.7 sites/nm² (in place of one W, 0.0 Å from site 3, 14 neighbours at 2.90–3.27 Å and the next at 4.48)\n    +0.12 eV, counted as 11.5 sites/nm² (in place of one W, 0.1 Å from site 2, 13 neighbours at 2.71–3.24 Å and the next at 3.89)\n    +0.20 eV, counted as 5.7 sites/nm² (in place of one W, 0.0 Å from site 5, with like sites only 2.75 Å apart, 14 neighbours at 2.74–3.17 Å and the next at 4.38)\n  Σ5(310) tilt, clean 2.38 J/m² at 0 K:\n    +0.12 eV, counted as 6.3 sites/nm² (in place of one W, 0.0 Å from site 2, 14 neighbours at 2.69–3.35 Å and the next at 4.23)\n    +0.13 eV, counted as 12.6 sites/nm² (in place of one W, 0.1 Å from site 1, with like sites only 2.57 Å apart, 13 neighbours at 2.56–3.40 Å and the next at 3.96)\n    +0.22 eV, counted as 12.6 sites/nm² (in place of one W, 0.0 Å from site 4, 14 neighbours at 2.66–3.32 Å and the next at 4.40)\n  Σ5(210) tilt, clean 2.93 J/m² at 0 K:\n    -0.04 eV, counted as 4.5 sites/nm² (in place of one W, 0.1 Å from site 7, 14 neighbours at 2.75–3.30 Å and the next at 4.25)\n    +0.03 eV, counted as 4.5 sites/nm² (in place of one W, 0.1 Å from site 1, 12 neighbours at 2.52–3.28 Å and the next at 3.88)\n    +0.10 eV, counted as 4.5 sites/nm² (in place of one W, 0.1 Å from site 11, 14 neighbours at 2.67–3.25 Å and the next at 4.20)\n    Sites set aside, since the metal stayed rebuilt in the potential once the solute was gone: 1.\nTo the three boundaries together, at 800 K and a quarter of a monolayer, the free energy of segregation is -0.01 eV. It would be +0.06 without the vibrations and thermal expansion, which are the learned potential's, on the structures that it relaxed.", "cells": [{"cell": "clean grain", "k_mesh": [6, 6, 6], "energy_eV": -1330853.9643856292, "stress_GPa": [[0.0317, 0.0, -0.0], [0.0, 0.0317, 0.0], [-0.0, 0.0, 0.0317]], "total_site_moment_bohr_magnetons": 0.0, "start_made_by": "the ideal lattice", "start_angstrom": {"symbols": ["W", "W", "W", "W", "W", "W", "W", "W", "W", "W", "W", "W", "W", "W", "W", "W", "W", "W", "W", "W", "W", "W", "W", "W", "W", "W", "W", "W", "W", "W", "W", "W", "W", "W", "W", "W", "W", "W", "W", "W", "W", "W", "W", "W", "W", "W", "W", "W", "W", "W", "W", "W", "W", "W", "W", "W", "W", "W", "W", "W", "W", "W", "W", "W", "W", "W", "W", "W", "W", "W", "W", "W", "W", "W", "W", "W", "W", "W", "W", "W", "W", "W", "W", "W", "W", "W", "W", "W", "W", "W", "W", "W", "W", "W", "W", "W", "W", "W", "W", "W", "W", "W", "W", "W", "W", "W", "W", "W", "W", "W", "W", "W", "W", "W", "W", "W", "W", "W", "W", "W", "W", "W", "W", "W", "W", "W", "W", "W"], "cell": [[12.6752, 0.0, 0.0], [0.0, 12.6752, 0.0], [0.0, 0.0, 12.6752]], "positions": [[0.0, 0.0, 0.0], [1.5844, 1.5844, 1.5844], [0.0, 0.0, 3.1688], [1.5844, 1.5844, 4.7532], [0.0, 0.0, 6.3376], [1.5844, 1.5844, 7.922], [0.0, 0.0, 9.5064], [1.5844, 1.5844, 11.0908], [0.0, 3.1688, 0.0], [1.5844, 4.7532, 1.5844], [0.0, 3.1688, 3.1688], [1.5844, 4.7532, 4.7532], [0.0, 3.1688, 6.3376], [1.5844, 4.7532, 7.922], [0.0, 3.1688, 9.5064], [1.5844, 4.7532, 11.0908], [0.0, 6.3376, 0.0], [1.5844, 7.922, 1.5844], [0.0, 6.3376, 3.1688], [1.5844, 7.922, 4.7532], [0.0, 6.3376, 6.3376], [1.5844, 7.922, 7.922], [0.0, 6.3376, 9.5064], [1.5844, 7.922, 11.0908], [0.0, 9.5064, 0.0], [1.5844, 11.0908, 1.5844], [0.0, 9.5064, 3.1688], [1.5844, 11.0908, 4.7532], [0.0, 9.5064, 6.3376], [1.5844, 11.0908, 7.922], [0.0, 9.5064, 9.5064], [1.5844, 11.0908, 11.0908], [3.1688, 0.0, 0.0], [4.7532, 1.5844, 1.5844], [3.1688, 0.0, 3.1688], [4.7532, 1.5844, 4.7532], [3.1688, 0.0, 6.3376], [4.7532, 1.5844, 7.922], [3.1688, 0.0, 9.5064], [4.7532, 1.5844, 11.0908], [3.1688, 3.1688, 0.0], [4.7532, 4.7532, 1.5844], [3.1688, 3.1688, 3.1688], [4.7532, 4.7532, 4.7532], [3.1688, 3.1688, 6.3376], [4.7532, 4.7532, 7.922], [3.1688, 3.1688, 9.5064], [4.7532, 4.7532, 11.0908], [3.1688, 6.3376, 0.0], [4.7532, 7.922, 1.5844], [3.1688, 6.3376, 3.1688], [4.7532, 7.922, 4.7532], [3.1688, 6.3376, 6.3376], [4.7532, 7.922, 7.922], [3.1688, 6.3376, 9.5064], [4.7532, 7.922, 11.0908], [3.1688, 9.5064, 0.0], [4.7532, 11.0908, 1.5844], [3.1688, 9.5064, 3.1688], [4.7532, 11.0908, 4.7532], [3.1688, 9.5064, 6.3376], [4.7532, 11.0908, 7.922], [3.1688, 9.5064, 9.5064], [4.7532, 11.0908, 11.0908], [6.3376, 0.0, 0.0], [7.922, 1.5844, 1.5844], [6.3376, 0.0, 3.1688], [7.922, 1.5844, 4.7532], [6.3376, 0.0, 6.3376], [7.922, 1.5844, 7.922], [6.3376, 0.0, 9.5064], [7.922, 1.5844, 11.0908], [6.3376, 3.1688, 0.0], [7.922, 4.7532, 1.5844], [6.3376, 3.1688, 3.1688], [7.922, 4.7532, 4.7532], [6.3376, 3.1688, 6.3376], [7.922, 4.7532, 7.922], [6.3376, 3.1688, 9.5064], [7.922, 4.7532, 11.0908], [6.3376, 6.3376, 0.0], [7.922, 7.922, 1.5844], [6.3376, 6.3376, 3.1688], [7.922, 7.922, 4.7532], [6.3376, 6.3376, 6.3376], [7.922, 7.922, 7.922], [6.3376, 6.3376, 9.5064], [7.922, 7.922, 11.0908], [6.3376, 9.5064, 0.0], [7.922, 11.0908, 1.5844], [6.3376, 9.5064, 3.1688], [7.922, 11.0908, 4.7532], [6.3376, 9.5064, 6.3376], [7.922, 11.0908, 7.922], [6.3376, 9.5064, 9.5064], [7.922, 11.0908, 11.0908], [9.5064, 0.0, 0.0], [11.0908, 1.5844, 1.5844], [9.5064, 0.0, 3.1688], [11.0908, 1.5844, 4.7532], [9.5064, 0.0, 6.3376], [11.0908, 1.5844, 7.922], [9.5064, 0.0, 9.5064], [11.0908, 1.5844, 11.0908], [9.5064, 3.1688, 0.0], [11.0908, 4.7532, 1.5844], [9.5064, 3.1688, 3.1688], [11.0908, 4.7532, 4.7532], [9.5064, 3.1688, 6.3376], [11.0908, 4.7532, 7.922], [9.5064, 3.1688, 9.5064], [11.0908, 4.7532, 11.0908], [9.5064, 6.3376, 0.0], [11.0908, 7.922, 1.5844], [9.5064, 6.3376, 3.1688], [11.0908, 7.922, 4.7532], [9.5064, 6.3376, 6.3376], [11.0908, 7.922, 7.922], [9.5064, 6.3376, 9.5064], [11.0908, 7.922, 11.0908], [9.5064, 9.5064, 0.0], [11.0908, 11.0908, 1.5844], [9.5064, 9.5064, 3.1688], [11.0908, 11.0908, 4.7532], [9.5064, 9.5064, 6.3376], [11.0908, 11.0908, 7.922], [9.5064, 9.5064, 9.5064], [11.0908, 11.0908, 11.0908]]}, "relaxed_by_dft_angstrom": {"symbols": ["W", "W", "W", "W", "W", "W", "W", "W", "W", "W", "W", "W", "W", "W", "W", "W", "W", "W", "W", "W", "W", "W", "W", "W", "W", "W", "W", "W", "W", "W", "W", "W", "W", "W", "W", "W", "W", "W", "W", "W", "W", "W", "W", "W", "W", "W", "W", "W", "W", "W", "W", "W", "W", "W", "W", "W", "W", "W", "W", "W", "W", "W", "W", "W", "W", "W", "W", "W", "W", "W", "W", "W", "W", "W", "W", "W", "W", "W", "W", "W", "W", "W", "W", "W", "W", "W", "W", "W", "W", "W", "W", "W", "W", "W", "W", "W", "W", "W", "W", "W", "W", "W", "W", "W", "W", "W", "W", "W", "W", "W", "W", "W", "W", "W", "W", "W", "W", "W", "W", "W", "W", "W", "W", "W", "W", "W", "W", "W"], "cell": [[12.6752, 0.0, 0.0], [0.0, 12.6752, 0.0], [0.0, 0.0, 12.6752]], "positions": [[-0.0, -0.0, -0.0], [1.5844, 1.5844, 1.5844], [-0.0, -0.0, 3.1688], [1.5844, 1.5844, 4.7532], [-0.0, -0.0, 6.3376], [1.5844, 1.5844, 7.922], [-0.0, -0.0, 9.5064], [1.5844, 1.5844, 11.0908], [-0.0, 3.1688, -0.0], [1.5844, 4.7532, 1.5844], [-0.0, 3.1688, 3.1688], [1.5844, 4.7532, 4.7532], [-0.0, 3.1688, 6.3376], [1.5844, 4.7532, 7.922], [-0.0, 3.1688, 9.5064], [1.5844, 4.7532, 11.0908], [-0.0, 6.3376, -0.0], [1.5844, 7.922, 1.5844], [-0.0, 6.3376, 3.1688], [1.5844, 7.922, 4.7532], [-0.0, 6.3376, 6.3376], [1.5844, 7.922, 7.922], [-0.0, 6.3376, 9.5064], [1.5844, 7.922, 11.0908], [-0.0, 9.5064, -0.0], [1.5844, 11.0908, 1.5844], [-0.0, 9.5064, 3.1688], [1.5844, 11.0908, 4.7532], [-0.0, 9.5064, 6.3376], [1.5844, 11.0908, 7.922], [-0.0, 9.5064, 9.5064], [1.5844, 11.0908, 11.0908], [3.1688, -0.0, -0.0], [4.7532, 1.5844, 1.5844], [3.1688, -0.0, 3.1688], [4.7532, 1.5844, 4.7532], [3.1688, -0.0, 6.3376], [4.7532, 1.5844, 7.922], [3.1688, -0.0, 9.5064], [4.7532, 1.5844, 11.0908], [3.1688, 3.1688, -0.0], [4.7532, 4.7532, 1.5844], [3.1688, 3.1688, 3.1688], [4.7532, 4.7532, 4.7532], [3.1688, 3.1688, 6.3376], [4.7532, 4.7532, 7.922], [3.1688, 3.1688, 9.5064], [4.7532, 4.7532, 11.0908], [3.1688, 6.3376, -0.0], [4.7532, 7.922, 1.5844], [3.1688, 6.3376, 3.1688], [4.7532, 7.922, 4.7532], [3.1688, 6.3376, 6.3376], [4.7532, 7.922, 7.922], [3.1688, 6.3376, 9.5064], [4.7532, 7.922, 11.0908], [3.1688, 9.5064, -0.0], [4.7532, 11.0908, 1.5844], [3.1688, 9.5064, 3.1688], [4.7532, 11.0908, 4.7532], [3.1688, 9.5064, 6.3376], [4.7532, 11.0908, 7.922], [3.1688, 9.5064, 9.5064], [4.7532, 11.0908, 11.0908], [6.3376, -0.0, -0.0], [7.922, 1.5844, 1.5844], [6.3376, -0.0, 3.1688], [7.922, 1.5844, 4.7532], [6.3376, -0.0, 6.3376], [7.922, 1.5844, 7.922], [6.3376, -0.0, 9.5064], [7.922, 1.5844, 11.0908], [6.3376, 3.1688, -0.0], [7.922, 4.7532, 1.5844], [6.3376, 3.1688, 3.1688], [7.922, 4.7532, 4.7532], [6.3376, 3.1688, 6.3376], [7.922, 4.7532, 7.922], [6.3376, 3.1688, 9.5064], [7.922, 4.7532, 11.0908], [6.3376, 6.3376, -0.0], [7.922, 7.922, 1.5844], [6.3376, 6.3376, 3.1688], [7.922, 7.922, 4.7532], [6.3376, 6.3376, 6.3376], [7.922, 7.922, 7.922], [6.3376, 6.3376, 9.5064], [7.922, 7.922, 11.0908], [6.3376, 9.5064, -0.0], [7.922, 11.0908, 1.5844], [6.3376, 9.5064, 3.1688], [7.922, 11.0908, 4.7532], [6.3376, 9.5064, 6.3376], [7.922, 11.0908, 7.922], [6.3376, 9.5064, 9.5064], [7.922, 11.0908, 11.0908], [9.5064, -0.0, -0.0], [11.0908, 1.5844, 1.5844], [9.5064, -0.0, 3.1688], [11.0908, 1.5844, 4.7532], [9.5064, -0.0, 6.3376], [11.0908, 1.5844, 7.922], [9.5064, -0.0, 9.5064], [11.0908, 1.5844, 11.0908], [9.5064, 3.1688, -0.0], [11.0908, 4.7532, 1.5844], [9.5064, 3.1688, 3.1688], [11.0908, 4.7532, 4.7532], [9.5064, 3.1688, 6.3376], [11.0908, 4.7532, 7.922], [9.5064, 3.1688, 9.5064], [11.0908, 4.7532, 11.0908], [9.5064, 6.3376, -0.0], [11.0908, 7.922, 1.5844], [9.5064, 6.3376, 3.1688], [11.0908, 7.922, 4.7532], [9.5064, 6.3376, 6.3376], [11.0908, 7.922, 7.922], [9.5064, 6.3376, 9.5064], [11.0908, 7.922, 11.0908], [9.5064, 9.5064, -0.0], [11.0908, 11.0908, 1.5844], [9.5064, 9.5064, 3.1688], [11.0908, 11.0908, 4.7532], [9.5064, 9.5064, 6.3376], [11.0908, 11.0908, 7.922], [9.5064, 9.5064, 9.5064], [11.0908, 11.0908, 11.0908]]}}, {"cell": "grain with one Ti", "site": "in place of one W, 14 neighbours at 2.75–3.16 Å and the next at 4.48", "energy_from_the_grain_eV": 0.0, "k_mesh": [6, 6, 6], "energy_eV": -1322961.8270445499, "stress_GPa": [[0.1104, 0.0, -0.0], [0.0, 0.1104, -0.0], [-0.0, -0.0, 0.1104]], "total_site_moment_bohr_magnetons": 0.0, "start_made_by": "relaxation in the learned potential PET-OMat", "start_angstrom": {"symbols": ["Ti", "W", "W", "W", "W", "W", "W", "W", "W", "W", "W", "W", "W", "W", "W", "W", "W", "W", "W", "W", "W", "W", "W", "W", "W", "W", "W", "W", "W", "W", "W", "W", "W", "W", "W", "W", "W", "W", "W", "W", "W", "W", "W", "W", "W", "W", "W", "W", "W", "W", "W", "W", "W", "W", "W", "W", "W", "W", "W", "W", "W", "W", "W", "W", "W", "W", "W", "W", "W", "W", "W", "W", "W", "W", "W", "W", "W", "W", "W", "W", "W", "W", "W", "W", "W", "W", "W", "W", "W", "W", "W", "W", "W", "W", "W", "W", "W", "W", "W", "W", "W", "W", "W", "W", "W", "W", "W", "W", "W", "W", "W", "W", "W", "W", "W", "W", "W", "W", "W", "W", "W", "W", "W", "W", "W", "W", "W", "W"], "cell": [[12.6752, 0.0, 0.0], [0.0, 12.6752, 0.0], [0.0, 0.0, 12.6752]], "positions": [[0.000457, 0.001355, 0.004553], [1.587205, 1.588103, 1.591301], [0.000457, 0.001355, 3.164584], [1.584189, 1.585087, 4.759361], [0.000457, 0.001355, 6.342153], [1.584189, 1.585087, 7.924945], [0.000457, 0.001355, 9.519721], [1.587205, 1.588103, 11.093005], [0.000457, 3.161387, 0.004553], [1.584189, 4.756163, 1.588284], [0.000457, 3.170478, 3.173675], [1.584541, 4.753974, 4.757171], [0.000457, 3.169864, 6.342153], [1.584541, 4.753974, 7.927135], [0.000457, 3.170478, 9.51063], [1.584189, 4.756163, 11.096021], [0.000457, 6.338955, 0.004553], [1.584189, 7.921747, 1.588284], [0.000457, 6.338955, 3.173061], [1.584541, 7.923937, 4.757171], [0.000457, 6.338955, 6.342153], [1.584541, 7.923937, 7.927135], [0.000457, 6.338955, 9.511244], [1.584189, 7.921747, 11.096021], [0.000457, 9.516524, 0.004553], [1.587205, 11.089807, 1.591301], [0.000457, 9.507433, 3.173675], [1.584189, 11.092824, 4.759361], [0.000457, 9.508047, 6.342153], [1.584189, 11.092824, 7.924945], [0.000457, 9.507433, 9.51063], [1.587205, 11.089807, 11.093005], [3.160489, 0.001355, 0.004553], [4.755265, 1.585087, 1.588284], [3.16958, 0.001355, 3.173675], [4.753075, 1.585439, 4.757171], [3.168966, 0.001355, 6.342153], [4.753075, 1.585439, 7.927135], [3.16958, 0.001355, 9.51063], [4.755265, 1.585087, 11.096021], [3.16958, 3.170478, 0.004553], [4.753075, 4.753974, 1.588636], [3.165229, 3.166127, 3.169324], [4.753388, 4.754286, 4.757483], [3.168481, 3.169379, 6.342153], [4.753388, 4.754286, 7.926822], [3.165229, 3.166127, 9.514981], [4.753075, 4.753974, 11.095669], [3.168966, 6.338955, 0.004553], [4.753075, 7.923937, 1.588636], [3.168481, 6.338955, 3.172576], [4.753388, 7.923625, 4.757483], [3.169203, 6.338955, 6.342153], [4.753388, 7.923625, 7.926822], [3.168481, 6.338955, 9.511729], [4.753075, 7.923937, 11.095669], [3.16958, 9.507433, 0.004553], [4.755265, 11.092824, 1.588284], [3.165229, 9.511784, 3.169324], [4.753075, 11.092472, 4.757171], [3.168481, 9.508532, 6.342153], [4.753075, 11.092472, 7.927135], [3.165229, 9.511784, 9.514981], [4.755265, 11.092824, 11.096021], [6.338057, 0.001355, 0.004553], [7.920849, 1.585087, 1.588284], [6.338057, 0.001355, 3.173061], [7.923039, 1.585439, 4.757171], [6.338057, 0.001355, 6.342153], [7.923039, 1.585439, 7.927135], [6.338057, 0.001355, 9.511244], [7.920849, 1.585087, 11.096021], [6.338057, 3.169864, 0.004553], [7.923039, 4.753974, 1.588636], [6.338057, 3.169379, 3.172576], [7.922727, 4.754286, 4.757483], [6.338057, 3.170101, 6.342153], [7.922727, 4.754286, 7.926822], [6.338057, 3.169379, 9.511729], [7.923039, 4.753974, 11.095669], [6.338057, 6.338955, 0.004553], [7.923039, 7.923937, 1.588636], [6.338057, 6.338955, 3.173298], [7.922727, 7.923625, 4.757483], [6.338057, 6.338955, 6.342153], [7.922727, 7.923625, 7.926822], [6.338057, 6.338955, 9.511007], [7.923039, 7.923937, 11.095669], [6.338057, 9.508047, 0.004553], [7.920849, 11.092824, 1.588284], [6.338057, 9.508532, 3.172576], [7.923039, 11.092472, 4.757171], [6.338057, 9.50781, 6.342153], [7.923039, 11.092472, 7.927135], [6.338057, 9.508532, 9.511729], [7.920849, 11.092824, 11.096021], [9.515626, 0.001355, 0.004553], [11.088909, 1.588103, 1.591301], [9.506535, 0.001355, 3.173675], [11.091926, 1.585087, 4.759361], [9.507149, 0.001355, 6.342153], [11.091926, 1.585087, 7.924945], [9.506535, 0.001355, 9.51063], [11.088909, 1.588103, 11.093005], [9.506535, 3.170478, 0.004553], [11.091926, 4.756163, 1.588284], [9.510886, 3.166127, 3.169324], [11.091574, 4.753974, 4.757171], [9.507634, 3.169379, 6.342153], [11.091574, 4.753974, 7.927135], [9.510886, 3.166127, 9.514981], [11.091926, 4.756163, 11.096021], [9.507149, 6.338955, 0.004553], [11.091926, 7.921747, 1.588284], [9.507634, 6.338955, 3.172576], [11.091574, 7.923937, 4.757171], [9.506912, 6.338955, 6.342153], [11.091574, 7.923937, 7.927135], [9.507634, 6.338955, 9.511729], [11.091926, 7.921747, 11.096021], [9.506535, 9.507433, 0.004553], [11.088909, 11.089807, 1.591301], [9.510886, 9.511784, 3.169324], [11.091926, 11.092824, 4.759361], [9.507634, 9.508532, 6.342153], [11.091926, 11.092824, 7.924945], [9.510886, 9.511784, 9.514981], [11.088909, 11.089807, 11.093005]]}, "relaxed_by_dft_angstrom": {"symbols": ["Ti", "W", "W", "W", "W", "W", "W", "W", "W", "W", "W", "W", "W", "W", "W", "W", "W", "W", "W", "W", "W", "W", "W", "W", "W", "W", "W", "W", "W", "W", "W", "W", "W", "W", "W", "W", "W", "W", "W", "W", "W", "W", "W", "W", "W", "W", "W", "W", "W", "W", "W", "W", "W", "W", "W", "W", "W", "W", "W", "W", "W", "W", "W", "W", "W", "W", "W", "W", "W", "W", "W", "W", "W", "W", "W", "W", "W", "W", "W", "W", "W", "W", "W", "W", "W", "W", "W", "W", "W", "W", "W", "W", "W", "W", "W", "W", "W", "W", "W", "W", "W", "W", "W", "W", "W", "W", "W", "W", "W", "W", "W", "W", "W", "W", "W", "W", "W", "W", "W", "W", "W", "W", "W", "W", "W", "W", "W", "W"], "cell": [[12.6752, 0.0, 0.0], [0.0, 12.6752, 0.0], [0.0, 0.0, 12.6752]], "positions": [[0.000457, 0.001355, 0.004553], [1.589532, 1.59043, 1.593628], [0.000457, 0.001355, 3.164436], [1.584034, 1.584932, 4.759583], [0.000457, 0.001355, 6.342153], [1.584034, 1.584932, 7.924722], [0.000457, 0.001355, 9.519869], [1.589532, 1.59043, 11.090678], [0.000457, 3.161239, 0.004553], [1.584034, 4.756386, 1.58813], [0.000457, 3.170675, 3.173872], [1.584721, 4.753669, 4.756867], [0.000457, 3.169683, 6.342153], [1.584721, 4.753669, 7.927439], [0.000457, 3.170675, 9.510433], [1.584034, 4.756386, 11.096176], [0.000457, 6.338955, 0.004553], [1.584034, 7.921525, 1.58813], [0.000457, 6.338955, 3.17288], [1.584721, 7.924242, 4.756867], [0.000457, 6.338955, 6.342153], [1.584721, 7.924242, 7.927439], [0.000457, 6.338955, 9.511425], [1.584034, 7.921525, 11.096176], [0.000457, 9.516672, 0.004553], [1.589532, 11.08748, 1.593628], [0.000457, 9.507236, 3.173872], [1.584034, 11.092978, 4.759583], [0.000457, 9.508228, 6.342153], [1.584034, 11.092978, 7.924722], [0.000457, 9.507236, 9.510433], [1.589532, 11.08748, 11.090678], [3.160341, 0.001355, 0.004553], [4.755488, 1.584932, 1.58813], [3.169777, 0.001355, 3.173872], [4.752771, 1.585619, 4.756867], [3.168785, 0.001355, 6.342153], [4.752771, 1.585619, 7.927439], [3.169777, 0.001355, 9.510433], [4.755488, 1.584932, 11.096176], [3.169777, 3.170675, 0.004553], [4.752771, 4.753669, 1.588817], [3.165921, 3.166819, 3.170016], [4.753509, 4.754407, 4.757604], [3.16843, 3.169328, 6.342153], [4.753509, 4.754407, 7.926701], [3.165921, 3.166819, 9.514289], [4.752771, 4.753669, 11.095489], [3.168785, 6.338955, 0.004553], [4.752771, 7.924242, 1.588817], [3.16843, 6.338955, 3.172526], [4.753509, 7.923504, 4.757604], [3.170535, 6.338955, 6.342153], [4.753509, 7.923504, 7.926701], [3.16843, 6.338955, 9.51178], [4.752771, 7.924242, 11.095489], [3.169777, 9.507236, 0.004553], [4.755488, 11.092978, 1.58813], [3.165921, 9.511092, 3.170016], [4.752771, 11.092291, 4.756867], [3.16843, 9.508582, 6.342153], [4.752771, 11.092291, 7.927439], [3.165921, 9.511092, 9.514289], [4.755488, 11.092978, 11.096176], [6.338057, 0.001355, 0.004553], [7.920627, 1.584932, 1.58813], [6.338057, 0.001355, 3.17288], [7.923343, 1.585619, 4.756867], [6.338057, 0.001355, 6.342153], [7.923343, 1.585619, 7.927439], [6.338057, 0.001355, 9.511425], [7.920627, 1.584932, 11.096176], [6.338057, 3.169683, 0.004553], [7.923343, 4.753669, 1.588817], [6.338057, 3.169328, 3.172526], [7.922606, 4.754407, 4.757604], [6.338057, 3.171433, 6.342153], [7.922606, 4.754407, 7.926701], [6.338057, 3.169328, 9.51178], [7.923343, 4.753669, 11.095489], [6.338057, 6.338955, 0.004553], [7.923343, 7.924242, 1.588817], [6.338057, 6.338955, 3.174631], [7.922606, 7.923504, 4.757604], [6.338057, 6.338955, 6.342153], [7.922606, 7.923504, 7.926701], [6.338057, 6.338955, 9.509675], [7.923343, 7.924242, 11.095489], [6.338057, 9.508228, 0.004553], [7.920627, 11.092978, 1.58813], [6.338057, 9.508582, 3.172526], [7.923343, 11.092291, 4.756867], [6.338057, 9.506477, 6.342153], [7.923343, 11.092291, 7.927439], [6.338057, 9.508582, 9.51178], [7.920627, 11.092978, 11.096176], [9.515774, 0.001355, 0.004553], [11.086582, 1.59043, 1.593628], [9.506338, 0.001355, 3.173872], [11.09208, 1.584932, 4.759583], [9.50733, 0.001355, 6.342153], [11.09208, 1.584932, 7.924722], [9.506338, 0.001355, 9.510433], [11.086582, 1.59043, 11.090678], [9.506338, 3.170675, 0.004553], [11.09208, 4.756386, 1.58813], [9.510194, 3.166819, 3.170016], [11.091393, 4.753669, 4.756867], [9.507684, 3.169328, 6.342153], [11.091393, 4.753669, 7.927439], [9.510194, 3.166819, 9.514289], [11.09208, 4.756386, 11.096176], [9.50733, 6.338955, 0.004553], [11.09208, 7.921525, 1.58813], [9.507684, 6.338955, 3.172526], [11.091393, 7.924242, 4.756867], [9.505579, 6.338955, 6.342153], [11.091393, 7.924242, 7.927439], [9.507684, 6.338955, 9.51178], [11.09208, 7.921525, 11.096176], [9.506338, 9.507236, 0.004553], [11.086582, 11.08748, 1.593628], [9.510194, 9.511092, 3.170016], [11.09208, 11.092978, 4.759583], [9.507684, 9.508582, 6.342153], [11.09208, 11.092978, 7.924722], [9.510194, 9.511092, 9.514289], [11.086582, 11.08748, 11.090678]]}}, {"cell": "clean Σ3(111) tilt boundary", "k_mesh": [5, 5, 2], "energy_eV": -998118.0298213629, "stress_GPa": [[3.2011, 0.0045, -0.0], [0.0045, 3.2063, 0.0], [-0.0, 0.0, 0.6049]], "total_site_moment_bohr_magnetons": 0.0, "start_made_by": "relaxation in the learned potential PET-OMat", "start_angstrom": {"symbols": ["W", "W", "W", "W", "W", "W", "W", "W", "W", "W", "W", "W", "W", "W", "W", "W", "W", "W", "W", "W", "W", "W", "W", "W", "W", "W", "W", "W", "W", "W", "W", "W", "W", "W", "W", "W", "W", "W", "W", "W", "W", "W", "W", "W", "W", "W", "W", "W", "W", "W", "W", "W", "W", "W", "W", "W", "W", "W", "W", "W", "W", "W", "W", "W", "W", "W", "W", "W", "W", "W", "W", "W", "W", "W", "W", "W", "W", "W", "W", "W", "W", "W", "W", "W", "W", "W", "W", "W", "W", "W", "W", "W", "W", "W", "W", "W"], "cell": [[8.96272, -0.0, -0.0], [4.48136, 7.761943, -0.0], [-2.24068, 1.293657, 22.683283]], "positions": [[3.373783, 1.951391, 17.48035], [5.614534, 3.245007, 18.725477], [7.855053, 4.538757, 19.48855], [3.374066, 1.951228, 20.377689], [5.614447, 3.245057, 21.345914], [7.854928, 4.538829, 22.229298], [1.132801, 0.657908, 0.478503], [3.373283, 1.95168, 1.361887], [5.613664, 3.245509, 2.330112], [1.132676, 0.65798, 3.219251], [3.373195, 1.95173, 3.982324], [5.613946, 3.245346, 5.227451], [5.614208, 3.245195, 16.236951], [3.373164, 4.539063, 15.473301], [3.37325, 1.951699, 14.583852], [5.613972, 3.245331, 13.614098], [3.37338, 4.538938, 12.741907], [3.373524, 1.95154, 11.819066], [5.614205, 3.245197, 10.888735], [1.132989, 0.657799, 9.965894], [3.373757, 1.951406, 9.093703], [5.614479, 3.245039, 8.123949], [1.133206, 0.657674, 7.2345], [3.373521, 1.951542, 6.47085], [5.614463, 5.832362, 17.48035], [7.855214, 7.125979, 18.725477], [10.095733, 8.419729, 19.48855], [5.614745, 5.832199, 20.377689], [7.855127, 7.126029, 21.345914], [10.095608, 8.419801, 22.229298], [3.373481, 4.538879, 0.478503], [5.613963, 5.832651, 1.361887], [7.854344, 7.126481, 2.330112], [3.373356, 4.538952, 3.219251], [5.613875, 5.832702, 3.982324], [7.854626, 7.126318, 5.227451], [7.854888, 7.126167, 16.236951], [5.613844, 8.420034, 15.473301], [5.61393, 5.83267, 14.583852], [7.854652, 7.126303, 13.614098], [5.61406, 8.419909, 12.741907], [5.614204, 5.832512, 11.819066], [7.854885, 7.126169, 10.888735], [3.373669, 4.538771, 9.965894], [5.614437, 5.832377, 9.093703], [7.855159, 7.12601, 8.123949], [3.373886, 4.538646, 7.2345], [5.614201, 5.832514, 6.47085], [-1.107577, 1.951391, 17.48035], [1.133174, 3.245007, 18.725477], [3.373693, 4.538757, 19.48855], [-1.107294, 1.951228, 20.377689], [1.133087, 3.245057, 21.345914], [3.373568, 4.538829, 22.229298], [5.614161, 0.657908, 0.478503], [7.854642, 1.95168, 1.361887], [10.095024, 3.245509, 2.330112], [5.614036, 0.65798, 3.219251], [7.854555, 1.95173, 3.982324], [10.095306, 3.245346, 5.227451], [1.132848, 3.245195, 16.236951], [7.854524, 4.539063, 15.473301], [7.85461, 1.951699, 14.583852], [1.132612, 3.245331, 13.614098], [7.85474, 4.538938, 12.741907], [7.854884, 1.95154, 11.819066], [1.132845, 3.245197, 10.888735], [5.614349, 0.657799, 9.965894], [7.855117, 1.951406, 9.093703], [1.133119, 3.245039, 8.123949], [5.614566, 0.657674, 7.2345], [7.854881, 1.951542, 6.47085], [1.133103, 5.832362, 17.48035], [3.373854, 7.125979, 18.725477], [5.614373, 8.419729, 19.48855], [1.133386, 5.832199, 20.377689], [3.373767, 7.126029, 21.345914], [5.614248, 8.419801, 22.229298], [7.854841, 4.538879, 0.478503], [10.095322, 5.832651, 1.361887], [12.335704, 7.126481, 2.330112], [7.854716, 4.538952, 3.219251], [10.095235, 5.832702, 3.982324], [12.335986, 7.126318, 5.227451], [3.373528, 7.126167, 16.236951], [10.095204, 8.420034, 15.473301], [10.09529, 5.83267, 14.583852], [3.373292, 7.126303, 13.614098], [10.09542, 8.419909, 12.741907], [10.095564, 5.832512, 11.819066], [3.373525, 7.126169, 10.888735], [7.855029, 4.538771, 9.965894], [10.095797, 5.832377, 9.093703], [3.373799, 7.12601, 8.123949], [7.855245, 4.538646, 7.2345], [10.095561, 5.832514, 6.47085]]}, "relaxed_by_dft_angstrom": {"symbols": ["W", "W", "W", "W", "W", "W", "W", "W", "W", "W", "W", "W", "W", "W", "W", "W", "W", "W", "W", "W", "W", "W", "W", "W", "W", "W", "W", "W", "W", "W", "W", "W", "W", "W", "W", "W", "W", "W", "W", "W", "W", "W", "W", "W", "W", "W", "W", "W", "W", "W", "W", "W", "W", "W", "W", "W", "W", "W", "W", "W", "W", "W", "W", "W", "W", "W", "W", "W", "W", "W", "W", "W", "W", "W", "W", "W", "W", "W", "W", "W", "W", "W", "W", "W", "W", "W", "W", "W", "W", "W", "W", "W", "W", "W", "W", "W"], "cell": [[8.96272, 0.0, 0.0], [4.48136, 7.761943, 0.0], [-2.24068, 1.293657, 22.683283]], "positions": [[3.37345, 1.951583, 17.48807], [5.614173, 3.245215, 18.728719], [7.8549, 4.538845, 19.471028], [3.373553, 1.951524, 20.388191], [5.614162, 3.245222, 21.335154], [7.854886, 4.538853, 22.244527], [1.132843, 0.657884, 0.463274], [3.373567, 1.951516, 1.372647], [5.614177, 3.245213, 2.31961], [1.132829, 0.657892, 3.236773], [3.373556, 1.951522, 3.979082], [5.61428, 3.245154, 5.219731], [5.614155, 3.245226, 16.237531], [3.373458, 4.538893, 15.479676], [3.373469, 1.951572, 14.577424], [5.614112, 3.245251, 13.626086], [3.373487, 4.538876, 12.730171], [3.373558, 1.951521, 11.828872], [5.614171, 3.245217, 10.878929], [1.132883, 0.657861, 9.97763], [3.373617, 1.951486, 9.081715], [5.614261, 3.245165, 8.130377], [1.132911, 0.657844, 7.228125], [3.373575, 1.951511, 6.47027], [5.61413, 5.832555, 17.48807], [7.854853, 7.126187, 18.728719], [10.09558, 8.419817, 19.471028], [5.614233, 5.832495, 20.388191], [7.854842, 7.126193, 21.335154], [10.095566, 8.419825, 22.244527], [3.373523, 4.538855, 0.463274], [5.614247, 5.832487, 1.372647], [7.854857, 7.126185, 2.31961], [3.373509, 4.538863, 3.236773], [5.614236, 5.832494, 3.979082], [7.85496, 7.126125, 5.219731], [7.854835, 7.126198, 16.237531], [5.614138, 8.419864, 15.479676], [5.614149, 5.832544, 14.577424], [7.854792, 7.126222, 13.626086], [5.614167, 8.419848, 12.730171], [5.614238, 5.832492, 11.828872], [7.854851, 7.126188, 10.878929], [3.373563, 4.538832, 9.97763], [5.614297, 5.832458, 9.081715], [7.854941, 7.126136, 8.130377], [3.373591, 4.538816, 7.228125], [5.614255, 5.832483, 6.47027], [-1.10791, 1.951583, 17.48807], [1.132813, 3.245215, 18.728719], [3.37354, 4.538845, 19.471028], [-1.107807, 1.951524, 20.388191], [1.132802, 3.245222, 21.335154], [3.373526, 4.538853, 22.244527], [5.614203, 0.657884, 0.463274], [7.854927, 1.951516, 1.372647], [10.095537, 3.245213, 2.31961], [5.614189, 0.657892, 3.236773], [7.854916, 1.951522, 3.979082], [10.09564, 3.245154, 5.219731], [1.132795, 3.245226, 16.237531], [7.854818, 4.538893, 15.479676], [7.854829, 1.951572, 14.577424], [1.132752, 3.245251, 13.626086], [7.854847, 4.538876, 12.730171], [7.854918, 1.951521, 11.828872], [1.132811, 3.245217, 10.878929], [5.614243, 0.657861, 9.97763], [7.854977, 1.951486, 9.081715], [1.132901, 3.245165, 8.130377], [5.614271, 0.657844, 7.228125], [7.854935, 1.951511, 6.47027], [1.13277, 5.832555, 17.48807], [3.373493, 7.126187, 18.728719], [5.61422, 8.419817, 19.471028], [1.132873, 5.832495, 20.388191], [3.373482, 7.126193, 21.335154], [5.614206, 8.419825, 22.244527], [7.854883, 4.538855, 0.463274], [10.095607, 5.832487, 1.372647], [12.336217, 7.126185, 2.31961], [7.854869, 4.538863, 3.236773], [10.095596, 5.832494, 3.979082], [12.33632, 7.126125, 5.219731], [3.373475, 7.126198, 16.237531], [10.095498, 8.419864, 15.479676], [10.095509, 5.832544, 14.577424], [3.373432, 7.126222, 13.626086], [10.095527, 8.419848, 12.730171], [10.095598, 5.832492, 11.828872], [3.373491, 7.126188, 10.878929], [7.854923, 4.538832, 9.97763], [10.095657, 5.832458, 9.081715], [3.373581, 7.126136, 8.130377], [7.854951, 4.538816, 7.228125], [10.095615, 5.832483, 6.47027]]}}, {"cell": "Σ3(111) tilt boundary with one Ti", "site": "in place of one W, 0.0 Å from site 3, 14 neighbours at 2.90–3.27 Å and the next at 4.48", "energy_from_the_grain_eV": 0.065, "k_mesh": [5, 5, 2], "energy_eV": -990225.826673329, "stress_GPa": [[2.9575, 0.0034, 0.0017], [0.0034, 2.9614, -0.001], [0.0017, -0.001, 0.2901]], "total_site_moment_bohr_magnetons": 0.0, "start_made_by": "relaxation in the learned potential PET-OMat", "start_angstrom": {"symbols": ["W", "W", "W", "W", "W", "W", "W", "W", "W", "W", "W", "W", "W", "W", "W", "W", "W", "W", "W", "W", "W", "W", "W", "W", "W", "W", "W", "W", "W", "W", "W", "W", "W", "W", "W", "W", "W", "W", "W", "W", "W", "W", "W", "W", "W", "W", "W", "W", "W", "W", "W", "W", "W", "W", "W", "W", "W", "W", "W", "Ti", "W", "W", "W", "W", "W", "W", "W", "W", "W", "W", "W", "W", "W", "W", "W", "W", "W", "W", "W", "W", "W", "W", "W", "W", "W", "W", "W", "W", "W", "W", "W", "W", "W", "W", "W", "W"], "cell": [[8.96272, 0.0, 0.0], [4.48136, 7.761943, 0.0], [-2.24068, 1.293657, 22.683283]], "positions": [[3.374809, 1.955239, 17.492194], [5.615821, 3.248988, 18.733213], [7.856031, 4.542634, 19.47395], [3.374975, 1.955145, 20.391921], [5.615206, 3.248952, 21.338293], [7.856141, 4.542569, 22.253005], [1.134119, 0.661015, 0.464705], [3.376965, 1.953996, 1.374339], [5.615486, 3.254516, 2.316571], [1.133993, 0.663712, 3.240772], [3.393056, 1.944705, 3.981176], [5.616077, 3.263082, 5.224044], [5.614273, 3.249685, 16.242739], [3.37382, 4.543214, 15.485448], [3.37413, 1.955632, 14.583643], [5.614822, 3.249353, 13.632237], [3.373441, 4.542286, 12.735403], [3.37482, 1.955234, 11.835105], [5.615136, 3.249956, 10.886651], [1.133794, 0.661299, 9.985407], [3.376574, 1.95422, 9.089736], [5.614866, 3.254726, 8.143845], [1.133089, 0.663684, 7.234115], [3.391268, 1.945738, 6.477765], [5.615551, 5.836176, 17.49237], [7.856255, 7.129535, 18.733213], [10.096773, 8.423569, 19.473841], [5.616487, 5.835635, 20.393022], [7.855981, 7.130086, 21.338293], [10.097587, 8.423099, 22.246047], [3.375296, 4.542846, 0.464705], [5.615356, 5.836289, 1.376896], [7.851301, 7.127063, 2.316571], [3.372898, 4.541608, 3.240772], [5.615784, 5.836042, 3.984855], [7.844179, 7.122267, 5.224044], [7.854878, 7.130528, 16.242739], [5.614423, 8.424053, 15.485448], [5.61489, 5.836558, 14.583356], [7.855441, 7.130219, 13.632237], [5.615038, 8.424846, 12.735403], [5.615223, 5.836365, 11.836105], [7.855076, 7.129645, 10.886651], [3.374887, 4.542987, 9.985407], [5.614996, 5.836496, 9.08726], [7.85081, 7.127494, 8.143845], [3.372468, 4.542403, 7.234115], [5.614393, 5.836845, 6.475054], [-1.106427, 1.955297, 17.492353], [1.133994, 3.248974, 18.732851], [3.374628, 4.542696, 19.473746], [-1.106346, 1.956178, 20.393081], [1.134033, 3.248953, 21.338227], [3.374822, 4.543346, 22.246015], [5.615535, 0.661556, 0.465753], [7.85376, 1.954068, 1.374309], [10.096976, 3.248823, 2.320694], [5.615284, 0.661702, 3.243759], [7.838062, 1.944494, 3.981576], [10.096751, 3.248954, 5.225869], [1.133071, 3.249508, 16.242009], [7.85506, 4.543195, 15.485464], [7.855488, 1.955592, 14.58376], [1.133477, 3.249274, 13.631541], [7.856739, 4.542226, 12.735462], [7.855596, 1.955182, 11.835263], [1.133773, 3.249103, 10.879289], [5.615165, 0.66177, 9.983884], [7.853276, 1.954226, 9.089884], [1.133453, 3.249289, 8.13983], [5.61438, 0.662222, 7.229855], [7.837606, 1.945816, 6.478029], [1.134141, 5.836076, 17.492353], [3.374864, 7.129837, 18.733336], [5.615275, 8.423611, 19.473746], [1.13342, 5.835566, 20.393081], [3.374558, 7.130013, 21.337536], [5.614809, 8.423118, 22.246015], [7.855594, 4.542886, 0.464574], [10.09666, 5.838884, 1.374309], [12.342445, 7.127031, 2.316662], [7.85789, 4.54156, 3.240803], [10.097102, 5.857266, 3.981576], [12.350104, 7.122609, 5.224029], [3.373687, 7.130517, 16.242717], [10.095738, 8.424168, 15.485467], [10.096203, 5.836626, 14.58376], [3.374227, 7.130205, 13.632257], [10.096426, 8.423771, 12.736213], [10.096614, 5.836737, 11.835263], [3.375261, 7.129608, 10.886626], [7.855302, 4.543055, 9.985512], [10.09628, 5.839224, 9.089884], [3.378932, 7.127488, 8.143814], [7.856191, 4.542542, 7.234623], [10.09573, 5.857, 6.478029]]}, "relaxed_by_dft_angstrom": {"symbols": ["W", "W", "W", "W", "W", "W", "W", "W", "W", "W", "W", "W", "W", "W", "W", "W", "W", "W", "W", "W", "W", "W", "W", "W", "W", "W", "W", "W", "W", "W", "W", "W", "W", "W", "W", "W", "W", "W", "W", "W", "W", "W", "W", "W", "W", "W", "W", "W", "W", "W", "W", "W", "W", "W", "W", "W", "W", "W", "W", "Ti", "W", "W", "W", "W", "W", "W", "W", "W", "W", "W", "W", "W", "W", "W", "W", "W", "W", "W", "W", "W", "W", "W", "W", "W", "W", "W", "W", "W", "W", "W", "W", "W", "W", "W", "W", "W"], "cell": [[8.96272, 0.0, 0.0], [4.48136, 7.761943, 0.0], [-2.24068, 1.293657, 22.683283]], "positions": [[3.374637, 1.955339, 17.493008], [5.61552, 3.248668, 18.732514], [7.856142, 4.54257, 19.470906], [3.374792, 1.95525, 20.388955], [5.614603, 3.248407, 21.33607], [7.856241, 4.542513, 22.249899], [1.134207, 0.662006, 0.461534], [3.37761, 1.953623, 1.369656], [5.615473, 3.25687, 2.312636], [1.13417, 0.666231, 3.237663], [3.399198, 1.941159, 3.977678], [5.615278, 3.264053, 5.224224], [5.615297, 3.250151, 16.243952], [3.374474, 4.543376, 15.489925], [3.374239, 1.955569, 14.584976], [5.614642, 3.249192, 13.63417], [3.372646, 4.541987, 12.738015], [3.374571, 1.955378, 11.838319], [5.614792, 3.250575, 10.890663], [1.13346, 0.662072, 9.988499], [3.377286, 1.95381, 9.093576], [5.614837, 3.256241, 8.147687], [1.133527, 0.666299, 7.235237], [3.397373, 1.942213, 6.479763], [5.614889, 5.836558, 17.490996], [7.856383, 7.129956, 18.732514], [10.096971, 8.423455, 19.470796], [5.616979, 5.835351, 20.389385], [7.85615, 7.130881, 21.33607], [10.097966, 8.422881, 22.242325], [3.374481, 4.542275, 0.461534], [5.615554, 5.836174, 1.376046], [7.849257, 7.125897, 2.312636], [3.370805, 4.540195, 3.237663], [5.61555, 5.836176, 3.980478], [7.842938, 7.122474, 5.224224], [7.854987, 7.129408, 16.243952], [5.61461, 8.423405, 15.489925], [5.614667, 5.836686, 14.580773], [7.85549, 7.130455, 13.63417], [5.614899, 8.425682, 12.738015], [5.614836, 5.836588, 11.838253], [7.854367, 7.129634, 10.890663], [3.374051, 4.54289, 9.988499], [5.614894, 5.836555, 9.087812], [7.849483, 7.126762, 8.147687], [3.370424, 4.540718, 7.235237], [5.6149, 5.836552, 6.477405], [-1.107361, 1.955188, 17.49245], [1.134082, 3.248925, 18.731561], [3.374887, 4.542672, 19.470522], [-1.106354, 1.956875, 20.389156], [1.13503, 3.248377, 21.335792], [3.374872, 4.543729, 22.242368], [5.615562, 0.661541, 0.462261], [7.853547, 1.953613, 1.369673], [10.09694, 3.248845, 2.326191], [5.615523, 0.661563, 3.227436], [7.831966, 1.941189, 3.977591], [10.09639, 3.249162, 5.224644], [1.132955, 3.249575, 16.243192], [7.855185, 4.543122, 15.488995], [7.855328, 1.955415, 14.583731], [1.133546, 3.249234, 13.633959], [7.856978, 4.542087, 12.73776], [7.855085, 1.955418, 11.838328], [1.133367, 3.249337, 10.884239], [5.614842, 0.661957, 9.988345], [7.852548, 1.953779, 9.093406], [1.133582, 3.249213, 8.135867], [5.614925, 0.661908, 7.245766], [7.832434, 1.942169, 6.479738], [1.133769, 5.836939, 17.49245], [3.374559, 7.130013, 18.734474], [5.615426, 8.423399, 19.470522], [1.132811, 5.835224, 20.389156], [3.374822, 7.129861, 21.336677], [5.614503, 8.422884, 22.242368], [7.856637, 4.542285, 0.461781], [10.096947, 5.839296, 1.369673], [12.344543, 7.125819, 2.31262], [7.860193, 4.540231, 3.237522], [10.096916, 5.864198, 3.977591], [12.350128, 7.122595, 5.2242], [3.374646, 7.129963, 16.245272], [10.09642, 8.423774, 15.489261], [10.096277, 5.836853, 14.583731], [3.374022, 7.130323, 13.634622], [10.096072, 8.423974, 12.738221], [10.096153, 5.837061, 11.838328], [3.375175, 7.129657, 10.890762], [7.855635, 4.542863, 9.988459], [10.096303, 5.840078, 9.093406], [3.380222, 7.126743, 8.147707], [7.859405, 4.540686, 7.235117], [10.096301, 5.863302, 6.479738]]}}, {"cell": "Σ3(111) tilt boundary with one Ti", "site": "in place of one W, 0.1 Å from site 2, 13 neighbours at 2.71–3.24 Å and the next at 3.89", "energy_from_the_grain_eV": 0.12, "k_mesh": [5, 5, 2], "energy_eV": -990225.7727882655, "stress_GPa": [[3.1284, 0.0031, 0.0051], [0.0031, 3.132, -0.003], [0.0051, -0.003, 0.5684]], "total_site_moment_bohr_magnetons": 0.0, "start_made_by": "relaxation in the learned potential PET-OMat", "start_angstrom": {"symbols": ["W", "W", "W", "W", "W", "W", "W", "W", "W", "Ti", "W", "W", "W", "W", "W", "W", "W", "W", "W", "W", "W", "W", "W", "W", "W", "W", "W", "W", "W", "W", "W", "W", "W", "W", "W", "W", "W", "W", "W", "W", "W", "W", "W", "W", "W", "W", "W", "W", "W", "W", "W", "W", "W", "W", "W", "W", "W", "W", "W", "W", "W", "W", "W", "W", "W", "W", "W", "W", "W", "W", "W", "W", "W", "W", "W", "W", "W", "W", "W", "W", "W", "W", "W", "W", "W", "W", "W", "W", "W", "W", "W", "W", "W", "W", "W", "W"], "cell": [[8.96272, 0.0, 0.0], [4.48136, 7.761943, 0.0], [-2.24068, 1.293657, 22.683283]], "positions": [[3.37507, 1.955099, 17.493088], [5.619848, 3.24638, 18.735212], [7.857491, 4.541361, 19.478816], [3.37643, 1.955842, 20.395277], [5.614394, 3.24953, 21.340707], [7.85775, 4.544759, 22.252248], [1.135856, 0.660586, 0.46194], [3.360041, 1.94494, 1.387458], [5.617222, 3.247896, 2.307293], [1.136361, 0.660295, 3.337687], [3.404646, 1.970391, 3.990276], [5.616251, 3.248457, 5.200259], [5.612931, 3.250374, 16.242742], [3.372602, 4.543828, 15.483684], [3.372823, 1.956197, 14.581418], [5.613507, 3.250042, 13.629419], [3.373148, 4.543514, 12.732873], [3.37303, 1.956244, 11.831196], [5.613582, 3.249998, 10.880167], [1.13225, 0.662668, 9.98054], [3.372264, 1.956022, 9.082382], [5.613471, 3.250063, 8.125105], [1.131628, 0.663026, 7.226601], [3.364109, 1.951858, 6.473152], [5.615741, 5.836056, 17.493088], [7.857636, 7.129022, 18.734819], [10.098543, 8.422976, 19.478816], [5.615779, 5.834507, 20.395277], [7.857708, 7.128979, 21.340975], [10.09573, 8.421053, 22.252248], [3.377429, 4.541042, 0.464718], [5.617025, 5.854152, 1.387458], [7.860059, 7.127623, 2.329252], [3.375776, 4.541995, 3.234672], [5.617286, 5.802797, 3.990276], [7.867628, 7.123253, 5.210892], [7.853882, 7.131189, 16.242781], [5.613083, 8.424915, 15.484176], [5.613667, 5.837454, 14.581418], [7.854195, 7.131008, 13.629749], [5.613524, 8.424661, 12.733162], [5.61373, 5.83725, 11.831196], [7.854456, 7.130857, 10.881323], [3.37379, 4.543143, 9.979167], [5.613538, 5.838024, 9.082382], [7.854855, 7.130627, 8.133084], [3.373823, 4.543123, 7.22932], [5.613068, 5.847169, 6.473152], [-1.106359, 1.955128, 17.49431], [1.132771, 3.246342, 18.735319], [3.376115, 4.5418, 19.473205], [-1.104971, 1.954329, 20.409546], [1.137916, 3.249547, 21.340821], [3.376541, 4.541553, 22.255249], [5.617083, 0.66176, 0.464679], [7.873941, 1.944979, 1.387637], [10.098615, 3.250182, 2.329546], [5.617255, 0.660372, 3.234377], [7.830568, 1.970021, 3.990642], [10.096971, 3.261936, 5.210967], [1.132314, 3.250306, 16.242916], [7.853901, 4.543654, 15.483973], [7.854235, 1.956356, 14.581581], [1.132153, 3.250095, 13.629932], [7.854224, 4.543518, 12.733044], [7.854426, 1.956247, 11.831376], [1.132299, 3.250125, 10.881339], [5.613603, 0.663762, 9.979245], [7.854744, 1.956061, 9.082676], [1.132017, 3.250995, 8.133032], [5.613029, 0.664672, 7.229463], [7.861947, 1.951904, 6.473536], [1.134294, 5.836116, 17.493042], [3.376342, 7.132322, 18.735319], [5.616356, 8.423025, 19.478777], [1.137188, 5.834445, 20.395217], [3.37614, 7.126263, 21.340821], [5.619929, 8.420962, 22.252084], [7.856812, 4.541085, 0.464679], [10.09851, 5.835253, 1.381436], [12.337298, 7.127697, 2.329546], [7.858101, 4.54163, 3.234377], [10.098188, 5.835439, 3.989709], [12.326298, 7.123244, 5.210967], [3.372682, 7.130736, 16.242916], [10.094763, 8.42494, 15.483973], [10.094716, 5.837444, 14.581627], [3.372784, 7.130981, 13.629932], [10.095042, 8.424729, 12.733044], [10.095146, 5.837194, 11.831589], [3.372831, 7.13084, 10.881339], [7.853339, 4.543097, 9.979245], [10.094899, 5.837337, 9.084245], [3.371937, 7.130649, 8.133032], [7.852262, 4.543139, 7.229463], [10.094431, 5.837608, 6.475496]]}, "relaxed_by_dft_angstrom": {"symbols": ["W", "W", "W", "W", "W", "W", "W", "W", "W", "Ti", "W", "W", "W", "W", "W", "W", "W", "W", "W", "W", "W", "W", "W", "W", "W", "W", "W", "W", "W", "W", "W", "W", "W", "W", "W", "W", "W", "W", "W", "W", "W", "W", "W", "W", "W", "W", "W", "W", "W", "W", "W", "W", "W", "W", "W", "W", "W", "W", "W", "W", "W", "W", "W", "W", "W", "W", "W", "W", "W", "W", "W", "W", "W", "W", "W", "W", "W", "W", "W", "W", "W", "W", "W", "W", "W", "W", "W", "W", "W", "W", "W", "W", "W", "W", "W", "W"], "cell": [[8.96272, 0.0, 0.0], [4.48136, 7.761943, 0.0], [-2.24068, 1.293657, 22.683283]], "positions": [[3.374614, 1.953817, 17.492331], [5.622992, 3.244565, 18.731532], [7.857689, 4.542309, 19.480376], [3.376468, 1.957276, 20.390324], [5.612907, 3.250388, 21.338332], [7.857759, 4.544956, 22.249248], [1.135755, 0.660644, 0.455483], [3.357429, 1.943362, 1.385517], [5.617232, 3.247891, 2.294078], [1.135855, 0.660586, 3.358945], [3.419437, 1.979039, 3.992946], [5.615262, 3.249028, 5.176669], [5.611246, 3.251347, 16.241997], [3.373394, 4.543371, 15.482712], [3.372783, 1.955696, 14.580878], [5.613413, 3.250096, 13.628357], [3.372904, 4.543654, 12.73434], [3.372989, 1.956275, 11.833029], [5.613375, 3.250118, 10.88227], [1.132091, 0.662759, 9.986173], [3.372722, 1.956265, 9.085169], [5.61326, 3.250184, 8.116495], [1.132024, 0.662798, 7.244059], [3.356553, 1.946885, 6.474896], [5.616623, 5.837092, 17.492331], [7.857549, 7.129072, 18.734355], [10.097821, 8.422331, 19.480376], [5.614556, 5.833756, 20.390324], [7.857647, 7.129015, 21.342326], [10.095564, 8.420947, 22.249248], [3.377304, 4.541114, 0.462081], [5.617085, 5.857202, 1.385517], [7.862909, 7.125977, 2.329716], [3.372114, 4.54411, 3.224976], [5.617193, 5.785663, 3.992946], [7.870123, 7.121813, 5.215018], [7.854632, 7.130756, 16.243216], [5.612887, 8.425028, 15.486746], [5.614081, 5.837737, 14.580878], [7.85424, 7.130982, 13.631812], [5.613218, 8.424837, 12.73504], [5.613682, 5.83727, 11.833029], [7.854813, 7.130652, 10.884682], [3.375379, 4.542225, 9.979976], [5.613558, 5.837506, 9.085169], [7.856128, 7.129892, 8.13867], [3.375459, 4.542179, 7.229173], [5.613596, 5.856199, 6.474896], [-1.10697, 1.955482, 17.501901], [1.129404, 3.244392, 18.732151], [3.3762, 4.541751, 19.465283], [-1.104909, 1.954292, 20.40495], [1.139723, 3.250354, 21.338629], [3.376445, 4.54161, 22.249594], [5.617192, 0.661578, 0.46202], [7.876872, 1.943287, 1.38545], [10.098496, 3.253669, 2.329857], [5.617006, 0.655731, 3.224855], [7.814842, 1.9791, 3.992795], [10.096435, 3.265551, 5.214904], [1.134897, 3.251718, 16.242824], [7.854111, 4.542462, 15.485256], [7.854316, 1.95631, 14.582484], [1.132327, 3.250086, 13.630332], [7.85414, 4.5433, 12.734648], [7.853986, 1.956501, 11.833285], [1.132142, 3.250992, 10.884814], [5.613481, 0.665752, 9.98006], [7.854474, 1.956218, 9.085361], [1.132127, 3.252523, 8.138513], [5.613664, 0.665736, 7.229701], [7.870262, 1.947104, 6.474751], [1.132361, 5.837232, 17.49145], [3.376348, 7.136213, 18.732151], [5.617465, 8.422385, 19.480631], [1.138349, 5.833775, 20.390391], [3.376344, 7.124295, 21.338629], [5.619993, 8.420925, 22.249426], [7.857025, 4.541082, 0.46202], [10.098501, 5.835258, 1.380064], [12.33422, 7.126056, 2.329857], [7.861996, 4.544166, 3.224855], [10.098547, 5.835231, 3.997358], [12.322899, 7.1219, 5.214904], [3.37275, 7.127793, 16.242824], [10.0959, 8.425354, 15.485256], [10.094339, 5.837661, 14.580993], [3.372879, 7.130835, 13.630332], [10.095189, 8.42491, 12.734648], [10.094721, 5.83744, 11.832827], [3.372001, 7.130542, 10.884814], [7.851554, 4.542209, 9.98006], [10.094933, 5.837318, 9.085377], [3.370668, 7.12979, 8.138513], [7.85166, 4.542058, 7.229701], [10.094663, 5.837473, 6.483063]]}}, {"cell": "Σ3(111) tilt boundary with one Ti", "site": "in place of one W, 0.0 Å from site 5, with like sites only 2.75 Å apart, 14 neighbours at 2.74–3.17 Å and the next at 4.38", "energy_from_the_grain_eV": 0.205, "k_mesh": [5, 5, 2], "energy_eV": -990225.6876185562, "stress_GPa": [[3.3243, 0.0037, 0.0], [0.0037, 3.3286, -0.0], [0.0, -0.0, 0.5814]], "total_site_moment_bohr_magnetons": 0.0, "start_made_by": "relaxation in the learned potential PET-OMat", "start_angstrom": {"symbols": ["W", "W", "W", "W", "W", "W", "W", "W", "W", "W", "W", "W", "W", "W", "W", "W", "W", "W", "W", "W", "W", "W", "W", "W", "W", "W", "W", "W", "W", "W", "W", "W", "W", "W", "W", "W", "W", "W", "W", "W", "W", "W", "W", "W", "W", "W", "W", "W", "W", "W", "W", "W", "W", "W", "W", "W", "W", "W", "W", "W", "W", "W", "W", "W", "W", "W", "W", "W", "W", "W", "W", "W", "W", "W", "W", "W", "W", "W", "W", "W", "W", "W", "W", "W", "W", "W", "W", "W", "W", "W", "W", "Ti", "W", "W", "W", "W"], "cell": [[8.96272, 0.0, 0.0], [4.48136, 7.761943, 0.0], [-2.24068, 1.293657, 22.683283]], "positions": [[3.374927, 1.955171, 17.491926], [5.615686, 3.248639, 18.732764], [7.85625, 4.542507, 19.474741], [3.375242, 1.954991, 20.393148], [5.615569, 3.24881, 21.339129], [7.8566, 4.542304, 22.248562], [1.13429, 0.661386, 0.467481], [3.375002, 1.955129, 1.378068], [5.615567, 3.24857, 2.323882], [1.133631, 0.661174, 3.241715], [3.375166, 1.955034, 3.985465], [5.61481, 3.248224, 5.219336], [5.614795, 3.249997, 16.241428], [3.373671, 4.543373, 15.485103], [3.374035, 1.955686, 14.581587], [5.612411, 3.248065, 13.630306], [3.374184, 4.546153, 12.738057], [3.374326, 1.95552, 11.827827], [5.607033, 3.24478, 10.886332], [1.133963, 0.662285, 9.984163], [3.374036, 1.955685, 9.080723], [5.625101, 3.255456, 8.142603], [1.136116, 0.664222, 7.231384], [3.373581, 1.955949, 6.477893], [5.616355, 5.835712, 17.491797], [7.856491, 7.129827, 18.732764], [10.096867, 8.423515, 19.475116], [5.615915, 5.835965, 20.392937], [7.856284, 7.129842, 21.339129], [10.097093, 8.423385, 22.248893], [3.37506, 4.542513, 0.467481], [5.615676, 5.836104, 1.377415], [7.856491, 7.129965, 2.323882], [3.374914, 4.543189, 3.241715], [5.617285, 5.835175, 3.984434], [7.856413, 7.130793, 5.219336], [7.854869, 7.12992, 16.241428], [5.614211, 8.424103, 15.485103], [5.613449, 5.83739, 14.585189], [7.855351, 7.132951, 13.630306], [5.61206, 8.422268, 12.738057], [5.619089, 5.834133, 11.830051], [7.855507, 7.139251, 10.886332], [3.374118, 4.542347, 9.984163], [5.612963, 5.83767, 9.085698], [7.855296, 7.118265, 8.142603], [3.373515, 4.539513, 7.231384], [5.609512, 5.839662, 6.475342], [-1.106429, 1.956091, 17.491858], [1.134585, 3.248633, 18.73279], [3.374886, 4.542409, 19.47496], [-1.106118, 1.955038, 20.393085], [1.13418, 3.248868, 21.339264], [3.37497, 4.542275, 22.24856], [5.615902, 0.661344, 0.467435], [7.856285, 1.955243, 1.377144], [10.097465, 3.248541, 2.323879], [5.61604, 0.661265, 3.241673], [7.856598, 1.956583, 3.984076], [10.097812, 3.248341, 5.219342], [1.132385, 3.249904, 16.24139], [7.855055, 4.543198, 15.476852], [7.855368, 1.954188, 14.585252], [1.135537, 3.248085, 13.63023], [7.855492, 4.542945, 12.737451], [7.855755, 1.960487, 11.829921], [1.14135, 3.244728, 10.886187], [5.614334, 0.66225, 9.984193], [7.855457, 1.953882, 9.085441], [1.122537, 3.25559, 8.142662], [5.611111, 0.664109, 7.231476], [7.854867, 1.950335, 6.47504], [1.133452, 5.83568, 17.491858], [3.375114, 7.129692, 18.734359], [5.615653, 8.423531, 19.47496], [1.134521, 5.835938, 20.393085], [3.374791, 7.129879, 21.339864], [5.615811, 8.423525, 22.24856], [7.856495, 4.542366, 0.466927], [10.096905, 5.83611, 1.377144], [12.337799, 7.129713, 2.325853], [7.856202, 4.542535, 3.239939], [10.0959, 5.835168, 3.984076], [12.33777, 7.129729, 5.229142], [3.373478, 7.130637, 16.244074], [10.09574, 8.424166, 15.485124], [10.097359, 5.837432, 14.585252], [3.373933, 7.130374, 13.630336], [10.098966, 8.422304, 12.738007], [10.092099, 5.833947, 11.829921], [3.374084, 7.130287, 10.890353], [7.85502, 4.543218, 9.995165], [10.097668, 5.837506, 9.085441], [3.37399, 7.130342, 8.149117], [7.854893, 4.543291, 7.215291], [10.100446, 5.839792, 6.47504]]}, "relaxed_by_dft_angstrom": {"symbols": ["W", "W", "W", "W", "W", "W", "W", "W", "W", "W", "W", "W", "W", "W", "W", "W", "W", "W", "W", "W", "W", "W", "W", "W", "W", "W", "W", "W", "W", "W", "W", "W", "W", "W", "W", "W", "W", "W", "W", "W", "W", "W", "W", "W", "W", "W", "W", "W", "W", "W", "W", "W", "W", "W", "W", "W", "W", "W", "W", "W", "W", "W", "W", "W", "W", "W", "W", "W", "W", "W", "W", "W", "W", "W", "W", "W", "W", "W", "W", "W", "W", "W", "W", "W", "W", "W", "W", "W", "W", "W", "W", "Ti", "W", "W", "W", "W"], "cell": [[8.96272, 0.0, 0.0], [4.48136, 7.761943, 0.0], [-2.24068, 1.293657, 22.683283]], "positions": [[3.374547, 1.955391, 17.488076], [5.616178, 3.249116, 18.733723], [7.856559, 4.542329, 19.474963], [3.375302, 1.954955, 20.391781], [5.615733, 3.24913, 21.339291], [7.857078, 4.542029, 22.248983], [1.133668, 0.660934, 0.467085], [3.375157, 1.955039, 1.378399], [5.615189, 3.248386, 2.322016], [1.132434, 0.660429, 3.240404], [3.375101, 1.955072, 3.983369], [5.611481, 3.247103, 5.218831], [5.613685, 3.248683, 16.242404], [3.373973, 4.543222, 15.484454], [3.37385, 1.955794, 14.577665], [5.612281, 3.248094, 13.6307], [3.373976, 4.547399, 12.74062], [3.373961, 1.955729, 11.828743], [5.60284, 3.242635, 10.890881], [1.134466, 0.662776, 9.984708], [3.374027, 1.955691, 9.080596], [5.625887, 3.255871, 8.143872], [1.137831, 0.664615, 7.228709], [3.373978, 1.95572, 6.474501], [5.615928, 5.835958, 17.491546], [7.856324, 7.129163, 18.733723], [10.097039, 8.423416, 19.475734], [5.615689, 5.836096, 20.392638], [7.856089, 7.129541, 21.339291], [10.097059, 8.423404, 22.249483], [3.375141, 4.543278, 0.467085], [5.616071, 5.835876, 1.375693], [7.856462, 7.130384, 2.322016], [3.374961, 4.544599, 3.240404], [5.618954, 5.834211, 3.983767], [7.855719, 7.134237, 5.218831], [7.855452, 7.131538, 16.242404], [5.614493, 8.423916, 15.484454], [5.613426, 5.837403, 14.586487], [7.855261, 7.133048, 13.6307], [5.610877, 8.421824, 12.74062], [5.617888, 5.834826, 11.831506], [7.855268, 7.143954, 10.890881], [3.373944, 4.541666, 9.984708], [5.610309, 5.839202, 9.084025], [7.855329, 7.117377, 8.143872], [3.374034, 4.537833, 7.228709], [5.607998, 5.840536, 6.474212], [-1.107125, 1.956372, 17.491204], [1.133902, 3.249028, 18.734011], [3.375014, 4.542201, 19.474634], [-1.10638, 1.954771, 20.391791], [1.13434, 3.248775, 21.339426], [3.37443, 4.54196, 22.248685], [5.616588, 0.660948, 0.466929], [7.856422, 1.955345, 1.376106], [10.097688, 3.248413, 2.322268], [5.617531, 0.660404, 3.240692], [7.856423, 1.958801, 3.983732], [10.100032, 3.24706, 5.218738], [1.134272, 3.248814, 16.24277], [7.855406, 4.542995, 15.475372], [7.855358, 1.954406, 14.586353], [1.135565, 3.248068, 13.630764], [7.855299, 4.543056, 12.744725], [7.855315, 1.959455, 11.831523], [1.144971, 3.242637, 10.890911], [5.613474, 0.662746, 9.984672], [7.855415, 1.950602, 9.084007], [1.122114, 3.255834, 8.143766], [5.610212, 0.66463, 7.228713], [7.855313, 1.948044, 6.474155], [1.132862, 5.836143, 17.491204], [3.375147, 7.129673, 18.733395], [5.615897, 8.423525, 19.474634], [1.134621, 5.836298, 20.391791], [3.375334, 7.129565, 21.339781], [5.615814, 8.424151, 22.248685], [7.856481, 4.542374, 0.466444], [10.096884, 5.835939, 1.376106], [12.337755, 7.129738, 2.326917], [7.85636, 4.542444, 3.236161], [10.093892, 5.834211, 3.983732], [12.33714, 7.130093, 5.236858], [3.373923, 7.13038, 16.243683], [10.096267, 8.423862, 15.484275], [10.097166, 5.83733, 14.586353], [3.373972, 7.130352, 13.634244], [10.099723, 8.421867, 12.740591], [10.092771, 5.834844, 11.831523], [3.373881, 7.130404, 10.892028], [7.855392, 4.543003, 9.999881], [10.100489, 5.839183, 9.084007], [3.373999, 7.130336, 8.15012], [7.855391, 4.543003, 7.203153], [10.102653, 5.840551, 6.474155]]}}, {"cell": "clean Σ5(310) tilt boundary", "k_mesh": [4, 3, 2], "energy_eV": -1122879.6833611936, "stress_GPa": [[5.3505, -0.0, -0.0], [-0.0, 3.3657, -0.0], [-0.0, -0.0, 0.2856]], "total_site_moment_bohr_magnetons": 0.0, "start_made_by": "relaxation in the learned potential PET-OMat", "start_angstrom": {"symbols": ["W", "W", "W", "W", "W", "W", "W", "W", "W", "W", "W", "W", "W", "W", "W", "W", "W", "W", "W", "W", "W", "W", "W", "W", "W", "W", "W", "W", "W", "W", "W", "W", "W", "W", "W", "W", "W", "W", "W", "W", "W", "W", "W", "W", "W", "W", "W", "W", "W", "W", "W", "W", "W", "W", "W", "W", "W", "W", "W", "W", "W", "W", "W", "W", "W", "W", "W", "W", "W", "W", "W", "W", "W", "W", "W", "W", "W", "W", "W", "W", "W", "W", "W", "W", "W", "W", "W", "W", "W", "W", "W", "W", "W", "W", "W", "W", "W", "W", "W", "W", "W", "W", "W", "W", "W", "W", "W", "W"], "cell": [[9.5064, 0.0, 0.0], [0.0, 10.020625, -0.0], [0.0, 0.0, 18.675206]], "positions": [[2.373036, 4.049415, 14.532093], [3.667235, 2.016267, 15.774028], [3.725442, 5.015273, 16.673245], [2.123932, 3.023642, 17.701114], [0.545757, 0.999343, 0.038928], [3.714557, 4.023416, 1.012449], [2.123932, 1.999118, 2.02547], [2.141042, 5.017799, 3.053339], [3.667235, 3.006492, 3.952556], [1.078836, 2.016267, 13.290159], [2.605029, 0.00496, 12.390942], [2.622139, 3.023642, 11.363073], [1.031514, 0.999343, 10.350052], [8.953514, 9.033728, 9.376531], [2.622139, 1.999118, 8.363511], [1.020629, 0.007487, 7.335642], [1.078836, 3.006492, 6.436425], [2.373036, 0.973344, 5.19449], [3.957436, 9.059728, 14.532093], [5.251635, 7.02658, 15.774028], [5.309842, 0.00496, 16.673245], [3.708332, 8.033954, 17.701114], [2.130157, 6.009656, 0.038928], [5.298957, 9.033728, 1.012449], [3.708332, 7.00943, 2.02547], [3.725442, 0.007487, 3.053339], [5.251635, 8.016805, 3.952556], [2.663236, 7.02658, 13.290159], [4.189429, 5.015273, 12.390942], [4.206539, 8.033954, 11.363073], [2.615914, 6.009656, 10.350052], [1.031514, 4.023416, 9.376531], [4.206539, 7.00943, 8.363511], [2.605029, 5.017799, 7.335642], [2.663236, 8.016805, 6.436425], [3.957436, 5.983657, 5.19449], [5.541836, 4.049415, 14.532093], [6.836035, 2.016267, 15.774028], [6.894242, 5.015273, 16.673245], [5.292732, 3.023642, 17.701114], [3.714557, 0.999343, 0.038928], [6.883357, 4.023416, 1.012449], [5.292732, 1.999118, 2.02547], [5.309842, 5.017799, 3.053339], [6.836035, 3.006492, 3.952556], [4.247636, 2.016267, 13.290159], [5.773829, 0.00496, 12.390942], [5.790939, 3.023642, 11.363073], [4.200314, 0.999343, 10.350052], [2.615914, 9.033728, 9.376531], [5.790939, 1.999118, 8.363511], [4.189429, 0.007487, 7.335642], [4.247636, 3.006492, 6.436425], [5.541836, 0.973344, 5.19449], [7.126236, 9.059728, 14.532093], [8.420435, 7.02658, 15.774028], [8.478642, 0.00496, 16.673245], [6.877132, 8.033954, 17.701114], [5.298957, 6.009656, 0.038928], [8.467757, 9.033728, 1.012449], [6.877132, 7.00943, 2.02547], [6.894242, 0.007487, 3.053339], [8.420435, 8.016805, 3.952556], [5.832036, 7.02658, 13.290159], [7.358229, 5.015273, 12.390942], [7.375339, 8.033954, 11.363073], [5.784714, 6.009656, 10.350052], [4.200314, 4.023416, 9.376531], [7.375339, 7.00943, 8.363511], [5.773829, 5.017799, 7.335642], [5.832036, 8.016805, 6.436425], [7.126236, 5.983657, 5.19449], [8.710636, 4.049415, 14.532093], [0.498435, 2.016267, 15.774028], [0.556642, 5.015273, 16.673245], [8.461532, 3.023642, 17.701114], [6.883357, 0.999343, 0.038928], [0.545757, 4.023416, 1.012449], [8.461532, 1.999118, 2.02547], [8.478642, 5.017799, 3.053339], [0.498435, 3.006492, 3.952556], [7.416436, 2.016267, 13.290159], [8.942629, 0.00496, 12.390942], [8.959739, 3.023642, 11.363073], [7.369114, 0.999343, 10.350052], [5.784714, 9.033728, 9.376531], [8.959739, 1.999118, 8.363511], [7.358229, 0.007487, 7.335642], [7.416436, 3.006492, 6.436425], [8.710636, 0.973344, 5.19449], [0.788636, 9.059728, 14.532093], [2.082835, 7.02658, 15.774028], [2.141042, 0.00496, 16.673245], [0.539532, 8.033954, 17.701114], [8.467757, 6.009656, 0.038928], [2.130157, 9.033728, 1.012449], [0.539532, 7.00943, 2.02547], [0.556642, 0.007487, 3.053339], [2.082835, 8.016805, 3.952556], [9.000836, 7.02658, 13.290159], [1.020629, 5.015273, 12.390942], [1.037739, 8.033954, 11.363073], [8.953514, 6.009656, 10.350052], [7.369114, 4.023416, 9.376531], [1.037739, 7.00943, 8.363511], [8.942629, 5.017799, 7.335642], [9.000836, 8.016805, 6.436425], [0.788636, 5.983657, 5.19449]]}, "relaxed_by_dft_angstrom": {"symbols": ["W", "W", "W", "W", "W", "W", "W", "W", "W", "W", "W", "W", "W", "W", "W", "W", "W", "W", "W", "W", "W", "W", "W", "W", "W", "W", "W", "W", "W", "W", "W", "W", "W", "W", "W", "W", "W", "W", "W", "W", "W", "W", "W", "W", "W", "W", "W", "W", "W", "W", "W", "W", "W", "W", "W", "W", "W", "W", "W", "W", "W", "W", "W", "W", "W", "W", "W", "W", "W", "W", "W", "W", "W", "W", "W", "W", "W", "W", "W", "W", "W", "W", "W", "W", "W", "W", "W", "W", "W", "W", "W", "W", "W", "W", "W", "W", "W", "W", "W", "W", "W", "W", "W", "W", "W", "W", "W", "W"], "cell": [[9.5064, 0.0, 0.0], [0.0, 10.020625, 0.0], [0.0, 0.0, 18.675206]], "positions": [[2.373036, 4.037517, 14.532093], [3.594431, 2.003115, 15.765223], [3.662428, 5.007804, 16.67887], [2.076861, 3.022158, 17.704202], [0.490946, 1.002311, 0.036377], [3.659746, 4.020448, 1.015001], [2.076861, 2.000601, 2.022382], [2.078028, 5.025268, 3.047714], [3.594431, 3.019645, 3.961361], [1.15164, 2.003115, 13.298964], [2.668043, -0.002508, 12.385317], [2.66921, 3.022158, 11.359985], [1.086325, 1.002311, 10.352604], [9.008325, 9.030761, 9.37398], [2.66921, 2.000601, 8.366599], [1.083643, 0.014955, 7.341267], [1.15164, 3.019645, 6.42762], [2.373036, 0.985242, 5.19449], [3.957436, 9.047829, 14.532093], [5.178831, 7.013427, 15.765223], [5.246828, -0.002508, 16.67887], [3.661261, 8.032471, 17.704202], [2.075346, 6.012623, 0.036377], [5.244146, 9.030761, 1.015001], [3.661261, 7.010914, 2.022382], [3.662428, 0.014955, 3.047714], [5.178831, 8.029957, 3.961361], [2.73604, 7.013427, 13.298964], [4.252443, 5.007804, 12.385317], [4.25361, 8.032471, 11.359985], [2.670725, 6.012623, 10.352604], [1.086325, 4.020448, 9.37398], [4.25361, 7.010914, 8.366599], [2.668043, 5.025268, 7.341267], [2.73604, 8.029957, 6.42762], [3.957436, 5.995555, 5.19449], [5.541836, 4.037517, 14.532093], [6.763231, 2.003115, 15.765223], [6.831228, 5.007804, 16.67887], [5.245661, 3.022158, 17.704202], [3.659746, 1.002311, 0.036377], [6.828546, 4.020448, 1.015001], [5.245661, 2.000601, 2.022382], [5.246828, 5.025268, 3.047714], [6.763231, 3.019645, 3.961361], [4.32044, 2.003115, 13.298964], [5.836843, -0.002508, 12.385317], [5.83801, 3.022158, 11.359985], [4.255125, 1.002311, 10.352604], [2.670725, 9.030761, 9.37398], [5.83801, 2.000601, 8.366599], [4.252443, 0.014955, 7.341267], [4.32044, 3.019645, 6.42762], [5.541836, 0.985242, 5.19449], [7.126236, 9.047829, 14.532093], [8.347631, 7.013427, 15.765223], [8.415628, -0.002508, 16.67887], [6.830061, 8.032471, 17.704202], [5.244146, 6.012623, 0.036377], [8.412946, 9.030761, 1.015001], [6.830061, 7.010914, 2.022382], [6.831228, 0.014955, 3.047714], [8.347631, 8.029957, 3.961361], [5.90484, 7.013427, 13.298964], [7.421243, 5.007804, 12.385317], [7.42241, 8.032471, 11.359985], [5.839525, 6.012623, 10.352604], [4.255125, 4.020448, 9.37398], [7.42241, 7.010914, 8.366599], [5.836843, 5.025268, 7.341267], [5.90484, 8.029957, 6.42762], [7.126236, 5.995555, 5.19449], [8.710636, 4.037517, 14.532093], [0.425631, 2.003115, 15.765223], [0.493628, 5.007804, 16.67887], [8.414461, 3.022158, 17.704202], [6.828546, 1.002311, 0.036377], [0.490946, 4.020448, 1.015001], [8.414461, 2.000601, 2.022382], [8.415628, 5.025268, 3.047714], [0.425631, 3.019645, 3.961361], [7.48924, 2.003115, 13.298964], [9.005643, -0.002508, 12.385317], [9.00681, 3.022158, 11.359985], [7.423925, 1.002311, 10.352604], [5.839525, 9.030761, 9.37398], [9.00681, 2.000601, 8.366599], [7.421243, 0.014955, 7.341267], [7.48924, 3.019645, 6.42762], [8.710636, 0.985242, 5.19449], [0.788636, 9.047829, 14.532093], [2.010031, 7.013427, 15.765223], [2.078028, -0.002508, 16.67887], [0.492461, 8.032471, 17.704202], [8.412946, 6.012623, 0.036377], [2.075346, 9.030761, 1.015001], [0.492461, 7.010914, 2.022382], [0.493628, 0.014955, 3.047714], [2.010031, 8.029957, 3.961361], [9.07364, 7.013427, 13.298964], [1.083643, 5.007804, 12.385317], [1.08481, 8.032471, 11.359985], [9.008325, 6.012623, 10.352604], [7.423925, 4.020448, 9.37398], [1.08481, 7.010914, 8.366599], [9.005643, 5.025268, 7.341267], [9.07364, 8.029957, 6.42762], [0.788636, 5.995555, 5.19449]]}}, {"cell": "Σ5(310) tilt boundary with one Ti", "site": "in place of one W, 0.0 Å from site 2, 14 neighbours at 2.69–3.35 Å and the next at 4.23", "energy_from_the_grain_eV": 0.124, "k_mesh": [4, 3, 2], "energy_eV": -1114987.422574038, "stress_GPa": [[5.2575, 0.0, -0.1114], [0.0, 3.2797, 0.0], [-0.1114, 0.0, 0.2173]], "total_site_moment_bohr_magnetons": 0.0, "start_made_by": "relaxation in the learned potential PET-OMat", "start_angstrom": {"symbols": ["W", "W", "W", "W", "W", "W", "W", "W", "W", "W", "W", "W", "W", "W", "W", "W", "W", "W", "W", "W", "W", "W", "W", "W", "W", "W", "W", "W", "W", "W", "W", "W", "W", "W", "W", "W", "W", "W", "W", "W", "W", "W", "W", "W", "W", "W", "W", "W", "W", "W", "W", "W", "W", "W", "W", "W", "W", "W", "W", "W", "W", "W", "W", "W", "W", "W", "W", "W", "W", "W", "W", "Ti", "W", "W", "W", "W", "W", "W", "W", "W", "W", "W", "W", "W", "W", "W", "W", "W", "W", "W", "W", "W", "W", "W", "W", "W", "W", "W", "W", "W", "W", "W", "W", "W", "W", "W", "W", "W"], "cell": [[9.5064, 0.0, 0.0], [0.0, 10.020625, 0.0], [0.0, 0.0, 18.675206]], "positions": [[2.374177, 4.041788, 14.537868], [3.593604, 2.006373, 15.770384], [3.661886, 5.010225, 16.684659], [2.075705, 3.024084, 17.708158], [0.490496, 1.00559, 0.043907], [3.657312, 4.022804, 1.02221], [2.075085, 2.005405, 2.029363], [2.074312, 5.028973, 3.054141], [3.590951, 3.020562, 3.967004], [1.15475, 2.006373, 13.305354], [2.670419, 0.000166, 12.390945], [2.672648, 3.024084, 11.367579], [1.089866, 1.004953, 10.358196], [9.011692, 9.032268, 9.38144], [2.673268, 2.005405, 8.371168], [1.087315, 0.016489, 7.347001], [1.157403, 3.020562, 6.433528], [2.374177, 0.988786, 5.200265], [3.958056, 9.052068, 14.537601], [5.177408, 7.01707, 15.769433], [5.246334, 0.000468, 16.684015], [3.659976, 8.035531, 17.709239], [2.073913, 6.015245, 0.042429], [5.243061, 9.032268, 1.019092], [3.661478, 7.013769, 2.026853], [3.661039, 0.016489, 3.053529], [5.177915, 8.030842, 3.971602], [2.738898, 7.016496, 13.305381], [4.254601, 5.010245, 12.390397], [4.256624, 8.035961, 11.366049], [2.67444, 6.015245, 10.358103], [1.091041, 4.022804, 9.378322], [4.254187, 7.015736, 8.374701], [2.674042, 5.028973, 7.34639], [2.736892, 8.032571, 6.433579], [3.966101, 6.009585, 5.19924], [5.542371, 4.040258, 14.537348], [6.763128, 2.005833, 15.770352], [6.830956, 5.01065, 16.681983], [5.244381, 3.02413, 17.709394], [3.658487, 1.004953, 0.042336], [6.825189, 4.020767, 1.014903], [5.244738, 1.997746, 2.026502], [5.233384, 5.021507, 3.034604], [6.76175, 3.026634, 3.961692], [4.322396, 2.006015, 13.304473], [5.838668, 0.000683, 12.391435], [5.841263, 3.024416, 11.365841], [4.257856, 1.00559, 10.356625], [2.673898, 9.032988, 9.379], [5.841907, 1.998208, 8.373013], [4.258837, 0.015543, 7.343372], [4.330131, 3.027685, 6.430541], [5.543786, 0.992378, 5.198309], [7.127377, 9.052381, 14.537868], [8.347226, 7.017128, 15.769324], [8.416086, 0.000683, 16.684302], [6.82918, 8.03507, 17.709562], [5.243487, 6.01626, 0.036049], [8.411651, 9.032342, 1.019122], [6.831052, 7.010674, 2.031788], [6.828723, 0.015518, 3.055107], [8.35899, 8.037354, 3.96414], [5.907528, 7.017128, 13.306414], [7.423798, 5.01065, 12.393754], [7.425573, 8.03507, 11.366175], [5.84379, 6.016963, 10.364741], [4.263179, 4.025236, 9.375314], [7.423701, 7.010674, 8.368743], [5.837214, 5.026883, 7.368656], [5.895763, 8.037354, 6.436392], [7.127377, 5.958545, 5.200265], [8.712383, 4.040258, 14.538389], [0.425958, 2.006015, 15.771265], [0.493753, 5.010245, 16.68534], [8.41349, 3.024416, 17.709895], [6.827837, 1.003128, 0.040987], [0.485174, 4.025236, 1.025218], [8.412846, 1.998208, 2.027518], [8.41754, 5.026883, 3.031875], [0.418223, 3.027685, 3.969991], [7.491626, 2.005833, 13.305386], [9.00842, 0.000468, 12.391722], [9.010371, 3.02413, 11.366342], [7.426916, 1.003128, 10.359545], [5.843102, 9.032342, 9.38141], [9.010015, 1.997746, 8.374029], [7.42603, 0.015518, 7.345423], [7.493004, 3.026634, 6.43884], [8.710968, 0.992378, 5.202222], [0.790297, 9.052068, 14.538136], [2.009456, 7.016496, 15.770356], [2.077935, 0.000166, 16.684791], [0.491729, 8.035961, 17.709688], [8.410963, 6.016963, 0.035791], [2.074455, 9.032988, 1.021532], [0.494166, 7.015736, 2.02583], [0.489517, 0.015543, 3.057159], [2.011462, 8.032571, 3.966953], [9.077346, 7.01707, 13.306305], [1.086468, 5.010225, 12.391078], [1.088377, 8.035531, 11.366498], [9.011266, 6.01626, 10.364482], [7.429564, 4.020767, 9.385629], [1.086875, 7.013769, 8.373678], [9.02137, 5.021507, 7.365926], [9.076839, 8.030842, 6.42893], [0.782253, 6.009585, 5.201291]]}, "relaxed_by_dft_angstrom": {"symbols": ["W", "W", "W", "W", "W", "W", "W", "W", "W", "W", "W", "W", "W", "W", "W", "W", "W", "W", "W", "W", "W", "W", "W", "W", "W", "W", "W", "W", "W", "W", "W", "W", "W", "W", "W", "W", "W", "W", "W", "W", "W", "W", "W", "W", "W", "W", "W", "W", "W", "W", "W", "W", "W", "W", "W", "W", "W", "W", "W", "W", "W", "W", "W", "W", "W", "W", "W", "W", "W", "W", "W", "Ti", "W", "W", "W", "W", "W", "W", "W", "W", "W", "W", "W", "W", "W", "W", "W", "W", "W", "W", "W", "W", "W", "W", "W", "W", "W", "W", "W", "W", "W", "W", "W", "W", "W", "W", "W", "W"], "cell": [[9.5064, 0.0, 0.0], [0.0, 10.020625, 0.0], [0.0, 0.0, 18.675206]], "positions": [[2.374177, 4.040082, 14.537869], [3.587751, 2.004972, 15.769996], [3.657765, 5.009459, 16.686057], [2.069987, 3.02494, 17.708452], [0.483287, 1.005807, 0.045198], [3.650564, 4.022767, 1.023516], [2.066799, 2.004472, 2.030702], [2.067998, 5.030075, 3.055327], [3.581165, 3.019967, 3.968888], [1.160602, 2.004972, 13.305742], [2.675256, -0.000833, 12.391174], [2.678367, 3.02494, 11.367285], [1.09599, 1.004341, 10.357365], [9.017601, 9.032545, 9.382146], [2.681555, 2.004472, 8.369829], [1.091465, 0.016869, 7.346817], [1.167189, 3.019967, 6.431644], [2.374177, 0.986, 5.200266], [3.957692, 9.051387, 14.537944], [5.172091, 7.016478, 15.768147], [5.2419, -0.00043, 16.684379], [3.654281, 8.035476, 17.708895], [2.066988, 6.015184, 0.041138], [5.237153, 9.032545, 1.018386], [3.653124, 7.013381, 2.025167], [3.656888, 0.016869, 3.053715], [5.171751, 8.030684, 3.970451], [2.744321, 7.015021, 13.30643], [4.25868, 5.009157, 12.389245], [4.262208, 8.036211, 11.366474], [2.681365, 6.015184, 10.359393], [1.097789, 4.022767, 9.377015], [4.261458, 7.013831, 8.373962], [2.680355, 5.030075, 7.345204], [2.747383, 8.033848, 6.432054], [3.961546, 6.008675, 5.19888], [5.542318, 4.039153, 14.537111], [6.756734, 2.005392, 15.770227], [6.82664, 5.010424, 16.682121], [5.238724, 3.024077, 17.709466], [3.652363, 1.004341, 0.043166], [6.818817, 4.019557, 1.015301], [5.238362, 1.996366, 2.027667], [5.227479, 5.022579, 3.03756], [6.75152, 3.026633, 3.962973], [4.328807, 2.005606, 13.304489], [5.843477, 0.000567, 12.391754], [5.847942, 3.024939, 11.365984], [4.265067, 1.005807, 10.355333], [2.680442, 9.032521, 9.378183], [5.847974, 1.999201, 8.370971], [4.263116, 0.0166, 7.343655], [4.339582, 3.033255, 6.42576], [5.540707, 0.991946, 5.196844], [7.127377, 9.048824, 14.537869], [8.341896, 7.01672, 15.76979], [8.411277, 0.000567, 16.683983], [6.823595, 8.035586, 17.708348], [5.23766, 6.016272, 0.03696], [8.406369, 9.032917, 1.018986], [6.823138, 7.009808, 2.032389], [6.825409, 0.015851, 3.058411], [8.355056, 8.041503, 3.963044], [5.912857, 7.01672, 13.305947], [7.428114, 5.010424, 12.393617], [7.431159, 8.035586, 11.367389], [5.850321, 6.017861, 10.364623], [4.269547, 4.025244, 9.374417], [7.431615, 7.009808, 8.368143], [5.845006, 5.026747, 7.369106], [5.899697, 8.041503, 6.437487], [7.127377, 5.968815, 5.200266], [8.712436, 4.039153, 14.538626], [0.419546, 2.005606, 15.771248], [0.489673, 5.009157, 16.686492], [8.406811, 3.024939, 17.709753], [6.82156, 1.002752, 0.042367], [0.478807, 4.025244, 1.026115], [8.406779, 1.999201, 2.02956], [8.409748, 5.026747, 3.031425], [0.408772, 3.033255, 3.974772], [7.498019, 2.005392, 13.305511], [9.012853, -0.00043, 12.391358], [9.01603, 3.024077, 11.366272], [7.433193, 1.002752, 10.358164], [5.848384, 9.032917, 9.381545], [9.016392, 1.996366, 8.372864], [7.429344, 0.015851, 7.34212], [7.503233, 3.026633, 6.437558], [8.714047, 0.991946, 5.203688], [0.790661, 9.051387, 14.537793], [2.004033, 7.015021, 15.769307], [2.073097, -0.000833, 16.684563], [0.486145, 8.036211, 17.709263], [8.404432, 6.017861, 0.035908], [2.067912, 9.032521, 1.022348], [0.486895, 7.013831, 2.026569], [0.485238, 0.0166, 3.056876], [2.00097, 8.033848, 3.968477], [9.082663, 7.016478, 13.307591], [1.090588, 5.009459, 12.38968], [1.094073, 8.035476, 11.366842], [9.017094, 6.016272, 10.363571], [7.435936, 4.019557, 9.38523], [1.095229, 7.013381, 8.375364], [9.027274, 5.022579, 7.362971], [9.083002, 8.030684, 6.430081], [0.786807, 6.008675, 5.201651]]}}, {"cell": "Σ5(310) tilt boundary with one Ti", "site": "in place of one W, 0.1 Å from site 1, with like sites only 2.57 Å apart, 13 neighbours at 2.56–3.40 Å and the next at 3.96", "energy_from_the_grain_eV": 0.127, "k_mesh": [4, 3, 2], "energy_eV": -1114987.4189764403, "stress_GPa": [[5.3732, 0.0509, 0.0708], [0.0509, 3.3425, 0.0771], [0.0708, 0.0771, 0.4345]], "total_site_moment_bohr_magnetons": 0.0, "start_made_by": "relaxation in the learned potential PET-OMat", "start_angstrom": {"symbols": ["W", "W", "W", "W", "W", "W", "W", "W", "W", "W", "W", "W", "W", "W", "W", "W", "W", "W", "W", "W", "W", "W", "W", "W", "W", "W", "W", "W", "W", "W", "W", "W", "W", "W", "W", "W", "W", "W", "W", "W", "W", "W", "W", "W", "W", "W", "W", "W", "W", "W", "W", "W", "W", "W", "W", "W", "W", "W", "W", "W", "W", "W", "W", "W", "W", "W", "W", "W", "W", "W", "W", "W", "W", "W", "W", "W", "W", "W", "W", "W", "W", "W", "W", "W", "W", "W", "W", "W", "W", "W", "W", "Ti", "W", "W", "W", "W", "W", "W", "W", "W", "W", "W", "W", "W", "W", "W", "W", "W"], "cell": [[9.5064, 0.0, 0.0], [0.0, 10.020625, 0.0], [0.0, 0.0, 18.675206]], "positions": [[2.378927, 4.02299, 14.549545], [3.599042, 1.995333, 15.771231], [3.667502, 4.992212, 16.689388], [2.07976, 3.01559, 17.711738], [0.492557, 1.001695, 0.039519], [3.659954, 4.017886, 1.024048], [2.077226, 1.999406, 2.028917], [2.078075, 5.026977, 3.050028], [3.594774, 3.020666, 3.967464], [1.151106, 2.010916, 13.302437], [2.669044, 0.014235, 12.387191], [2.672306, 3.033059, 11.368367], [1.088383, 1.010645, 10.357631], [9.010323, 9.037275, 9.379412], [2.671592, 2.006973, 8.373169], [1.084524, 0.019555, 7.347246], [1.154074, 3.024679, 6.434327], [2.375647, 0.988279, 5.200976], [3.956891, 9.052585, 14.537579], [5.166962, 7.012451, 15.775877], [5.250579, -0.00351, 16.686562], [3.662263, 8.029312, 17.711519], [2.07395, 6.01742, 0.021375], [5.240532, 9.025321, 1.012197], [3.659745, 7.007848, 2.03041], [3.661855, 0.015144, 3.051755], [5.179368, 8.031945, 3.963123], [2.740408, 7.04487, 13.290571], [4.25372, 5.017737, 12.399049], [4.250511, 8.038346, 11.374121], [2.672203, 6.018793, 10.360576], [1.08897, 4.027893, 9.383547], [4.255475, 7.017423, 8.375231], [2.669966, 5.030338, 7.349503], [2.737986, 8.034407, 6.433359], [3.96035, 5.999402, 5.202602], [5.546249, 4.039443, 14.539453], [6.765477, 2.004718, 15.77154], [6.827438, 5.006626, 16.686896], [5.24762, 3.022812, 17.710732], [3.657332, 1.001885, 0.040499], [6.829235, 4.01898, 1.021204], [5.24603, 1.997967, 2.027003], [5.246539, 5.02582, 3.054932], [6.763708, 3.021394, 3.966064], [4.323936, 2.007271, 13.305462], [5.839707, 0.005044, 12.39002], [5.84043, 3.031138, 11.368454], [4.257443, 1.008274, 10.359188], [2.67299, 9.037329, 9.379452], [5.840323, 2.007236, 8.373332], [4.253881, 0.019813, 7.347313], [4.322802, 3.025231, 6.434224], [5.544586, 0.988901, 5.19999], [7.124575, 9.054804, 14.539625], [8.344626, 7.012312, 15.770294], [8.418003, -0.002728, 16.683407], [6.831984, 8.028769, 17.707463], [5.242414, 6.01016, 0.043113], [8.41721, 9.026005, 1.013212], [6.829768, 7.010765, 2.026374], [6.831657, 0.01562, 3.055869], [8.348671, 8.03141, 3.96327], [5.909655, 7.021047, 13.309045], [7.425435, 5.016545, 12.396468], [7.421576, 8.04001, 11.365437], [5.840947, 6.019585, 10.362764], [4.25742, 4.027187, 9.383025], [7.42406, 7.016311, 8.372875], [5.838784, 5.030615, 7.349797], [5.906242, 8.034471, 6.432165], [7.128432, 5.999351, 5.200953], [8.715835, 4.042779, 14.541633], [0.427435, 1.998482, 15.767125], [0.482546, 4.989616, 16.70358], [8.420352, 3.02747, 17.708172], [6.82866, 0.99593, 0.041871], [0.492235, 4.017935, 1.02697], [8.415169, 1.998539, 2.025708], [8.415854, 5.025627, 3.054965], [0.425339, 3.019955, 3.96814], [7.492161, 2.010225, 13.306092], [9.008829, 0.005663, 12.391523], [9.0102, 3.032102, 11.367511], [7.426372, 1.009794, 10.35933], [5.842024, 9.0372, 9.378768], [9.008668, 2.007037, 8.372427], [7.422005, 0.019324, 7.348258], [7.49132, 3.024584, 6.433253], [8.712312, 0.987465, 5.199198], [0.787178, 9.06268, 14.517459], [1.989475, 6.977616, 15.736346], [2.08197, -0.016945, 16.678032], [0.494887, 8.028637, 17.702575], [8.411594, 6.011865, 0.044419], [2.07537, 9.028001, 1.018302], [0.493192, 7.009503, 2.028674], [0.494292, 0.015293, 3.051637], [2.010031, 8.030735, 3.966204], [9.080587, 7.028878, 13.307435], [1.092024, 5.021386, 12.406816], [1.084778, 8.041902, 11.362148], [9.011246, 6.019572, 10.362509], [7.426326, 4.027283, 9.382512], [1.086435, 7.016154, 8.372647], [9.007231, 5.030185, 7.349471], [9.075312, 8.034115, 6.432084], [0.79091, 5.997646, 5.201717]]}, "relaxed_by_dft_angstrom": {"symbols": ["W", "W", "W", "W", "W", "W", "W", "W", "W", "W", "W", "W", "W", "W", "W", "W", "W", "W", "W", "W", "W", "W", "W", "W", "W", "W", "W", "W", "W", "W", "W", "W", "W", "W", "W", "W", "W", "W", "W", "W", "W", "W", "W", "W", "W", "W", "W", "W", "W", "W", "W", "W", "W", "W", "W", "W", "W", "W", "W", "W", "W", "W", "W", "W", "W", "W", "W", "W", "W", "W", "W", "W", "W", "W", "W", "W", "W", "W", "W", "W", "W", "W", "W", "W", "W", "W", "W", "W", "W", "W", "W", "Ti", "W", "W", "W", "W", "W", "W", "W", "W", "W", "W", "W", "W", "W", "W", "W", "W"], "cell": [[9.5064, 0.0, 0.0], [0.0, 10.020625, 0.0], [0.0, 0.0, 18.675206]], "positions": [[2.385058, 4.026096, 14.544211], [3.590227, 1.996342, 15.771271], [3.658348, 4.998976, 16.685578], [2.073446, 3.017922, 17.710644], [0.486887, 1.003065, 0.040201], [3.654572, 4.020571, 1.023616], [2.072547, 2.000624, 2.028636], [2.074241, 5.026061, 3.052191], [3.589832, 3.019676, 3.967761], [1.162985, 2.009131, 13.305966], [2.675701, 0.009058, 12.388059], [2.678956, 3.031642, 11.369539], [1.09379, 1.010807, 10.358285], [9.015618, 9.037501, 9.380902], [2.676165, 2.006701, 8.373414], [1.088355, 0.020337, 7.348018], [1.15739, 3.024512, 6.434838], [2.3735, 0.988426, 5.200275], [3.951915, 9.052661, 14.543204], [5.154413, 7.010857, 15.772968], [5.243649, -0.002744, 16.685338], [3.655929, 8.032704, 17.71742], [2.068023, 6.018684, 0.023862], [5.236138, 9.027999, 1.014655], [3.654039, 7.007656, 2.032307], [3.659639, 0.015303, 3.051412], [5.175294, 8.031147, 3.963342], [2.763482, 7.032314, 13.296665], [4.265014, 5.013884, 12.398432], [4.256029, 8.037187, 11.372573], [2.677701, 6.018975, 10.360367], [1.094322, 4.027607, 9.383574], [4.2605, 7.016977, 8.374847], [2.67304, 5.030927, 7.348644], [2.743226, 8.03427, 6.433455], [3.958652, 5.998546, 5.201759], [5.551788, 4.033478, 14.534288], [6.759851, 2.003124, 15.773635], [6.821397, 5.006708, 16.684824], [5.240642, 3.025428, 17.708613], [3.652591, 1.003877, 0.039971], [6.823761, 4.020819, 1.020543], [5.241662, 1.999444, 2.026285], [5.243134, 5.025336, 3.054307], [6.75971, 3.022156, 3.966653], [4.334173, 2.004297, 13.307286], [5.847228, 0.002914, 12.387619], [5.847, 3.030366, 11.369545], [4.262046, 1.007268, 10.359104], [2.676898, 9.037186, 9.379659], [5.844618, 2.007067, 8.373673], [4.25719, 0.020883, 7.347247], [4.32692, 3.025894, 6.432932], [5.541212, 0.991161, 5.199496], [7.124647, 9.05358, 14.53749], [8.334657, 7.008114, 15.76937], [8.411118, -0.000778, 16.683286], [6.825064, 8.031184, 17.706272], [5.237522, 6.012614, 0.042951], [8.411107, 9.028653, 1.016158], [6.824374, 7.011222, 2.02561], [6.829663, 0.013776, 3.05812], [8.34713, 8.028408, 3.963571], [5.920802, 7.022449, 13.309205], [7.431091, 5.015092, 12.394014], [7.427722, 8.039429, 11.3659], [5.846957, 6.01955, 10.360803], [4.262488, 4.026814, 9.382588], [7.428853, 7.016395, 8.37118], [5.841266, 5.030805, 7.348808], [5.912963, 8.035316, 6.429812], [7.126435, 5.997686, 5.20075], [8.721586, 4.043899, 14.538425], [0.423503, 2.001137, 15.769181], [0.472358, 4.987129, 16.706456], [8.413045, 3.029055, 17.708683], [6.823055, 0.997717, 0.042981], [0.487059, 4.019143, 1.028822], [8.410572, 1.999065, 2.025642], [8.41245, 5.024987, 3.053827], [0.421612, 3.018628, 3.969893], [7.502004, 2.008862, 13.309148], [9.015864, 0.004841, 12.395412], [9.017214, 3.031607, 11.369533], [7.431301, 1.010545, 10.358116], [5.84759, 9.036708, 9.377696], [9.013606, 2.00681, 8.373011], [7.426164, 0.020646, 7.348533], [7.494517, 3.023259, 6.432773], [8.710164, 0.987208, 5.197914], [0.783731, 9.057503, 14.510773], [1.966413, 6.98114, 15.733213], [2.074581, -0.01567, 16.676941], [0.484477, 8.029034, 17.703679], [8.404002, 6.014067, 0.044743], [2.069581, 9.031157, 1.019122], [0.487411, 7.009597, 2.029317], [0.492031, 0.014605, 3.051818], [2.008324, 8.030622, 3.968097], [9.086906, 7.028462, 13.308592], [1.097523, 5.021542, 12.405015], [1.091335, 8.040138, 11.364342], [9.017053, 6.019347, 10.362023], [7.432104, 4.028092, 9.381931], [1.090913, 7.016003, 8.373068], [9.010327, 5.03092, 7.348308], [9.081229, 8.036255, 6.431137], [0.787981, 5.998271, 5.200053]]}}, {"cell": "Σ5(310) tilt boundary with one Ti", "site": "in place of one W, 0.0 Å from site 4, 14 neighbours at 2.66–3.32 Å and the next at 4.40", "energy_from_the_grain_eV": 0.22, "k_mesh": [4, 3, 2], "energy_eV": -1114987.325394128, "stress_GPa": [[5.411, -0.0341, -0.0], [-0.0341, 3.4208, -0.0634], [-0.0, -0.0634, 0.4498]], "total_site_moment_bohr_magnetons": 0.0, "start_made_by": "relaxation in the learned potential PET-OMat", "start_angstrom": {"symbols": ["W", "W", "W", "Ti", "W", "W", "W", "W", "W", "W", "W", "W", "W", "W", "W", "W", "W", "W", "W", "W", "W", "W", "W", "W", "W", "W", "W", "W", "W", "W", "W", "W", "W", "W", "W", "W", "W", "W", "W", "W", "W", "W", "W", "W", "W", "W", "W", "W", "W", "W", "W", "W", "W", "W", "W", "W", "W", "W", "W", "W", "W", "W", "W", "W", "W", "W", "W", "W", "W", "W", "W", "W", "W", "W", "W", "W", "W", "W", "W", "W", "W", "W", "W", "W", "W", "W", "W", "W", "W", "W", "W", "W", "W", "W", "W", "W", "W", "W", "W", "W", "W", "W", "W", "W", "W", "W", "W", "W"], "cell": [[9.5064, 0.0, 0.0], [0.0, 10.020625, 0.0], [0.0, 0.0, 18.675206]], "positions": [[2.369026, 4.038996, 14.551748], [3.578738, 2.016317, 15.76417], [3.668876, 5.020301, 16.679372], [2.089468, 3.037397, 17.70834], [0.489685, 1.006976, 0.041337], [3.663424, 4.027033, 1.024598], [2.077591, 2.0078, 2.020591], [2.078802, 5.031788, 3.053677], [3.591003, 3.023063, 3.970125], [1.152802, 2.001424, 13.306402], [2.669354, -0.004136, 12.393365], [2.67183, 3.020188, 11.369895], [1.088182, 1.000922, 10.359951], [9.010303, 9.02947, 9.380074], [2.671044, 1.999998, 8.374055], [1.085352, 0.01461, 7.348159], [1.153527, 3.020526, 6.434822], [2.374999, 0.988525, 5.200125], [3.957152, 9.040313, 14.539713], [5.178671, 7.013051, 15.77381], [5.242025, 0.004782, 16.679463], [3.661317, 8.03974, 17.710298], [2.074569, 6.009636, 0.037195], [5.242517, 9.041837, 1.016732], [3.660731, 7.019788, 2.027396], [3.663056, 0.020862, 3.056134], [5.179927, 8.03365, 3.963032], [2.737616, 7.010174, 13.304606], [4.254074, 5.006118, 12.392285], [4.255349, 8.031308, 11.366588], [2.67254, 6.010615, 10.35941], [1.088493, 4.019019, 9.380263], [4.255328, 7.010388, 8.37258], [2.670372, 5.025264, 7.347302], [2.738219, 8.030779, 6.433592], [3.959859, 5.998435, 5.19871], [5.543923, 4.040361, 14.541557], [6.761258, 2.008365, 15.7707], [6.834195, 5.009929, 16.685954], [5.24315, 3.02894, 17.709292], [3.663916, 1.005629, 0.041907], [6.831082, 4.024566, 1.018222], [5.246408, 2.006146, 2.028651], [5.243949, 5.02944, 3.044896], [6.762148, 3.026621, 3.965456], [4.324278, 1.99951, 13.316126], [5.838557, -0.004115, 12.39253], [5.839444, 3.020052, 11.368972], [4.256771, 1.001293, 10.361476], [2.672691, 9.029613, 9.38073], [5.839734, 2.000183, 8.373677], [4.254793, 0.014741, 7.34818], [4.322541, 3.020237, 6.434434], [5.544718, 0.988782, 5.200115], [7.125749, 9.04934, 14.538046], [8.3531, 7.011406, 15.774639], [8.413485, 0.000959, 16.681723], [6.831616, 8.039786, 17.709041], [5.243598, 6.019522, 0.039717], [8.416504, 9.042712, 1.016684], [6.830743, 7.016027, 2.025637], [6.831965, 0.021632, 3.05185], [8.348031, 8.0338, 3.962977], [5.906682, 7.011642, 13.306167], [7.422313, 5.006931, 12.391886], [7.423543, 8.030938, 11.365742], [5.841435, 6.010799, 10.359375], [4.257072, 4.018997, 9.380912], [7.424031, 7.010558, 8.371758], [5.839087, 5.025372, 7.346839], [5.906527, 8.030345, 6.432005], [7.128927, 5.999107, 5.200437], [8.710102, 4.036106, 14.538822], [0.421036, 2.004577, 15.762692], [0.493263, 5.018901, 16.678872], [8.427176, 3.028369, 17.708545], [6.828927, 1.010359, 0.039165], [0.491843, 4.027403, 1.025865], [8.415283, 2.006371, 2.028417], [8.417965, 5.029964, 3.045653], [0.424749, 3.024624, 3.97005], [7.492047, 2.0022, 13.307996], [9.007151, -0.00445, 12.391368], [9.008641, 3.020984, 11.366311], [7.425702, 1.0009, 10.360055], [5.841349, 9.029541, 9.380259], [9.008417, 1.999924, 8.37322], [7.422871, 0.014482, 7.347534], [7.49081, 3.020215, 6.433304], [8.712892, 0.988713, 5.200542], [0.787432, 9.044993, 14.537801], [2.013038, 7.022194, 15.772118], [2.073805, 0.010622, 16.687187], [0.495537, 8.039192, 17.709922], [8.414307, 6.01936, 0.040855], [2.076069, 9.035542, 1.020184], [0.494029, 7.020226, 2.027258], [0.494783, 0.021338, 3.05621], [2.010198, 8.035402, 3.9668], [9.074551, 7.012537, 13.305261], [1.08341, 5.007448, 12.390466], [1.086552, 8.031522, 11.365976], [9.010684, 6.010761, 10.359327], [7.425613, 4.019059, 9.380741], [1.086459, 7.010304, 8.372234], [9.00733, 5.025377, 7.346815], [9.075228, 8.031395, 6.43202], [0.790866, 5.998903, 5.199956]]}, "relaxed_by_dft_angstrom": {"symbols": ["W", "W", "W", "Ti", "W", "W", "W", "W", "W", "W", "W", "W", "W", "W", "W", "W", "W", "W", "W", "W", "W", "W", "W", "W", "W", "W", "W", "W", "W", "W", "W", "W", "W", "W", "W", "W", "W", "W", "W", "W", "W", "W", "W", "W", "W", "W", "W", "W", "W", "W", "W", "W", "W", "W", "W", "W", "W", "W", "W", "W", "W", "W", "W", "W", "W", "W", "W", "W", "W", "W", "W", "W", "W", "W", "W", "W", "W", "W", "W", "W", "W", "W", "W", "W", "W", "W", "W", "W", "W", "W", "W", "W", "W", "W", "W", "W", "W", "W", "W", "W", "W", "W", "W", "W", "W", "W", "W", "W"], "cell": [[9.5064, 0.0, 0.0], [0.0, 10.020625, 0.0], [0.0, 0.0, 18.675206]], "positions": [[2.365887, 4.031863, 14.550954], [3.584603, 2.005905, 15.767509], [3.667126, 5.018024, 16.673104], [2.083927, 3.034279, 17.709791], [0.485299, 1.002133, 0.046015], [3.661892, 4.028722, 1.025876], [2.075623, 2.006727, 2.022439], [2.077048, 5.029306, 3.054435], [3.590249, 3.021899, 3.968081], [1.157893, 2.002343, 13.304274], [2.672303, -0.003491, 12.392908], [2.67421, 3.022355, 11.368384], [1.091248, 1.002485, 10.358762], [9.012606, 9.031186, 9.379857], [2.674283, 2.001345, 8.37388], [1.087623, 0.016095, 7.347232], [1.156996, 3.020526, 6.434302], [2.374063, 0.989142, 5.201543], [3.956217, 9.04433, 14.539722], [5.175368, 7.011701, 15.773728], [5.240655, 0.003211, 16.680862], [3.656814, 8.037698, 17.709077], [2.072961, 6.008912, 0.0371], [5.240523, 9.041491, 1.01796], [3.658043, 7.018864, 2.027748], [3.661353, 0.018991, 3.059166], [5.178252, 8.032464, 3.963908], [2.744632, 7.013668, 13.30636], [4.256637, 5.006816, 12.392611], [4.258348, 8.032611, 11.366925], [2.675376, 6.012149, 10.359421], [1.09088, 4.021061, 9.380028], [4.258029, 7.011519, 8.372149], [2.671962, 5.026716, 7.346554], [2.742572, 8.030785, 6.431657], [3.959037, 5.996443, 5.197655], [5.545044, 4.039577, 14.538234], [6.755093, 2.00826, 15.769957], [6.830839, 5.009459, 16.685058], [5.236929, 3.029447, 17.709654], [3.664781, 1.001814, 0.044635], [6.827721, 4.024427, 1.018863], [5.24432, 2.005008, 2.029558], [5.244797, 5.027825, 3.04652], [6.7622, 3.025963, 3.965358], [4.325158, 2.00217, 13.315014], [5.839896, -0.003315, 12.392973], [5.842297, 3.022205, 11.369678], [4.260094, 1.00302, 10.360535], [2.675308, 9.031005, 9.380488], [5.842631, 2.00169, 8.373564], [4.256688, 0.016454, 7.347448], [4.325603, 3.021485, 6.433097], [5.543052, 0.989644, 5.199829], [7.125064, 9.048322, 14.537808], [8.344397, 7.012286, 15.77479], [8.409113, -0.000218, 16.68137], [6.826683, 8.037759, 17.709597], [5.240539, 6.019891, 0.041309], [8.413243, 9.0421, 1.017157], [6.827723, 7.013771, 2.025643], [6.830549, 0.019921, 3.050855], [8.346828, 8.029965, 3.962963], [5.910615, 7.013141, 13.306727], [7.425046, 5.007324, 12.392721], [7.426619, 8.032329, 11.36703], [5.844311, 6.012846, 10.359337], [4.260101, 4.020819, 9.380761], [7.426676, 7.011895, 8.371598], [5.840373, 5.026951, 7.34701], [5.910396, 8.031046, 6.43177], [7.127143, 5.998214, 5.201039], [8.708792, 4.037659, 14.538597], [0.411992, 1.996661, 15.75949], [0.489603, 5.019938, 16.675502], [8.428245, 3.027602, 17.706478], [6.827139, 1.009718, 0.03856], [0.486752, 4.03047, 1.028754], [8.412981, 2.005439, 2.029107], [8.415517, 5.028864, 3.046494], [0.421556, 3.024269, 3.971693], [7.499449, 2.002854, 13.308993], [9.009841, -0.004337, 12.390295], [9.011807, 3.022837, 11.366091], [7.428687, 1.003092, 10.360053], [5.844055, 9.031342, 9.379844], [9.011124, 2.001053, 8.373121], [7.425145, 0.016296, 7.347692], [7.493843, 3.020536, 6.433705], [8.710668, 0.98908, 5.199082], [0.786699, 9.04908, 14.536572], [2.007761, 7.019615, 15.771065], [2.069512, 0.011165, 16.687177], [0.490503, 8.038235, 17.707471], [8.410746, 6.019277, 0.041165], [2.073449, 9.03686, 1.020531], [0.491214, 7.020143, 2.026086], [0.493753, 0.019839, 3.058601], [2.008041, 8.033391, 3.966517], [9.080601, 7.012617, 13.307995], [1.08678, 5.008479, 12.39434], [1.089296, 8.031943, 11.367132], [9.013221, 6.01285, 10.359672], [7.428558, 4.021093, 9.380425], [1.089067, 7.011967, 8.371721], [9.009086, 5.026825, 7.346308], [9.079316, 8.03241, 6.430469], [0.790689, 5.998551, 5.199304]]}}, {"cell": "clean Σ5(210) tilt boundary", "k_mesh": [4, 5, 2], "energy_eV": -873348.3189772194, "stress_GPa": [[3.3706, -0.0, -0.0], [-0.0, 5.5311, -0.2072], [-0.0, -0.2072, -0.4242]], "total_site_moment_bohr_magnetons": 0.0, "start_made_by": "relaxation in the learned potential PET-OMat", "start_angstrom": {"symbols": ["W", "W", "W", "W", "W", "W", "W", "W", "W", "W", "W", "W", "W", "W", "W", "W", "W", "W", "W", "W", "W", "W", "W", "W", "W", "W", "W", "W", "W", "W", "W", "W", "W", "W", "W", "W", "W", "W", "W", "W", "W", "W", "W", "W", "W", "W", "W", "W", "W", "W", "W", "W", "W", "W", "W", "W", "W", "W", "W", "W", "W", "W", "W", "W", "W", "W", "W", "W", "W", "W", "W", "W", "W", "W", "W", "W", "W", "W", "W", "W", "W", "W", "W", "W"], "cell": [[9.5064, 0.0, 0.0], [0.0, 7.085652, -0.0], [0.0, 3.306638, 20.520443]], "positions": [[3.970209, 3.600212, 15.519647], [0.779628, 8.123897, 16.835357], [2.358479, 5.814654, 17.08991], [0.761426, 3.705088, 18.057112], [2.355851, 8.637612, 18.879548], [0.770476, 6.485884, 19.421484], [2.352271, 4.395196, 20.117152], [0.767871, 5.997324, 0.43363], [2.354876, 3.906635, 1.129298], [0.771451, 1.754907, 1.671234], [2.345826, 6.687431, 2.49367], [0.774079, 4.577866, 3.460872], [2.364028, 2.268622, 3.715425], [8.723409, 6.792307, 5.031135], [2.373225, 8.440734, 14.781387], [0.788469, 6.260238, 14.281491], [2.377151, 4.167662, 13.43645], [0.790632, 9.103131, 12.713477], [2.374877, 6.957608, 12.073892], [0.790309, 4.85036, 11.343354], [2.374733, 2.725587, 10.60598], [0.790333, 7.666932, 9.944802], [2.374709, 5.542159, 9.207428], [0.790477, 3.434911, 8.47689], [2.375032, 1.289388, 7.837305], [0.792751, 6.224857, 7.114332], [2.372869, 4.132281, 6.269291], [0.788825, 1.951785, 5.769395], [7.139009, 3.600212, 15.519647], [3.948428, 8.123897, 16.835357], [5.527279, 5.814654, 17.08991], [3.930226, 3.705088, 18.057112], [5.524651, 8.637612, 18.879548], [3.939276, 6.485884, 19.421484], [5.521071, 4.395196, 20.117152], [3.936671, 5.997324, 0.43363], [5.523676, 3.906635, 1.129298], [3.940251, 1.754907, 1.671234], [5.514626, 6.687431, 2.49367], [3.942879, 4.577866, 3.460872], [5.532828, 2.268622, 3.715425], [2.385809, 6.792307, 5.031135], [5.542025, 8.440734, 14.781387], [3.957269, 6.260238, 14.281491], [5.545951, 4.167662, 13.43645], [3.959432, 9.103131, 12.713477], [5.543677, 6.957608, 12.073892], [3.959109, 4.85036, 11.343354], [5.543533, 2.725587, 10.60598], [3.959133, 7.666932, 9.944802], [5.543509, 5.542159, 9.207428], [3.959277, 3.434911, 8.47689], [5.543832, 1.289388, 7.837305], [3.961551, 6.224857, 7.114332], [5.541669, 4.132281, 6.269291], [3.957625, 1.951785, 5.769395], [0.801409, 3.600212, 15.519647], [7.117228, 8.123897, 16.835357], [8.696079, 5.814654, 17.08991], [7.099026, 3.705088, 18.057112], [8.693451, 8.637612, 18.879548], [7.108076, 6.485884, 19.421484], [8.689871, 4.395196, 20.117152], [7.105471, 5.997324, 0.43363], [8.692476, 3.906635, 1.129298], [7.109051, 1.754907, 1.671234], [8.683426, 6.687431, 2.49367], [7.111679, 4.577866, 3.460872], [8.701628, 2.268622, 3.715425], [5.554609, 6.792307, 5.031135], [8.710825, 8.440734, 14.781387], [7.126069, 6.260238, 14.281491], [8.714751, 4.167662, 13.43645], [7.128232, 9.103131, 12.713477], [8.712477, 6.957608, 12.073892], [7.127909, 4.85036, 11.343354], [8.712333, 2.725587, 10.60598], [7.127933, 7.666932, 9.944802], [8.712309, 5.542159, 9.207428], [7.128077, 3.434911, 8.47689], [8.712632, 1.289388, 7.837305], [7.130351, 6.224857, 7.114332], [8.710469, 4.132281, 6.269291], [7.126425, 1.951785, 5.769395]]}, "relaxed_by_dft_angstrom": {"symbols": ["W", "W", "W", "W", "W", "W", "W", "W", "W", "W", "W", "W", "W", "W", "W", "W", "W", "W", "W", "W", "W", "W", "W", "W", "W", "W", "W", "W", "W", "W", "W", "W", "W", "W", "W", "W", "W", "W", "W", "W", "W", "W", "W", "W", "W", "W", "W", "W", "W", "W", "W", "W", "W", "W", "W", "W", "W", "W", "W", "W", "W", "W", "W", "W", "W", "W", "W", "W", "W", "W", "W", "W", "W", "W", "W", "W", "W", "W", "W", "W", "W", "W", "W", "W"], "cell": [[9.5064, 0.0, 0.0], [0.0, 7.085652, 0.0], [0.0, 3.306638, 20.520443]], "positions": [[3.996915, 3.588903, 15.539296], [0.775267, 8.171619, 16.817255], [2.34788, 5.810677, 17.122332], [0.736823, 3.701571, 18.064305], [2.341086, 8.6205, 18.886133], [0.757346, 6.487982, 19.422564], [2.335511, 4.38627, 20.125752], [0.751111, 6.006249, 0.42503], [2.341746, 3.904537, 1.128218], [0.756686, 1.772019, 1.664649], [2.321223, 6.690948, 2.486477], [0.76348, 4.581842, 3.42845], [2.359667, 2.2209, 3.733527], [8.750115, 6.803617, 5.011486], [2.380183, 8.383916, 14.762069], [0.794782, 6.221426, 14.262288], [2.389247, 4.145923, 13.441897], [0.799712, 9.100869, 12.711982], [2.382005, 6.95183, 12.055969], [0.797826, 4.84338, 11.342468], [2.383155, 2.723658, 10.603787], [0.798755, 7.668861, 9.946995], [2.382226, 5.549139, 9.208314], [0.797605, 3.440689, 8.494813], [2.384112, 1.29165, 7.8388], [0.804847, 6.246596, 7.108885], [2.379182, 4.171093, 6.288494], [0.795783, 2.008603, 5.788713], [7.165715, 3.588903, 15.539296], [3.944067, 8.171619, 16.817255], [5.51668, 5.810677, 17.122332], [3.905623, 3.701571, 18.064305], [5.509886, 8.6205, 18.886133], [3.926146, 6.487982, 19.422564], [5.504311, 4.38627, 20.125752], [3.919911, 6.006249, 0.42503], [5.510546, 3.904537, 1.128218], [3.925486, 1.772019, 1.664649], [5.490023, 6.690948, 2.486477], [3.93228, 4.581842, 3.42845], [5.528467, 2.2209, 3.733527], [2.412515, 6.803617, 5.011486], [5.548983, 8.383916, 14.762069], [3.963582, 6.221426, 14.262288], [5.558047, 4.145923, 13.441897], [3.968512, 9.100869, 12.711982], [5.550805, 6.95183, 12.055969], [3.966626, 4.84338, 11.342468], [5.551955, 2.723658, 10.603787], [3.967555, 7.668861, 9.946995], [5.551026, 5.549139, 9.208314], [3.966405, 3.440689, 8.494813], [5.552912, 1.29165, 7.8388], [3.973647, 6.246596, 7.108885], [5.547982, 4.171093, 6.288494], [3.964583, 2.008603, 5.788713], [0.828115, 3.588903, 15.539296], [7.112867, 8.171619, 16.817255], [8.68548, 5.810677, 17.122332], [7.074423, 3.701571, 18.064305], [8.678686, 8.6205, 18.886133], [7.094946, 6.487982, 19.422564], [8.673111, 4.38627, 20.125752], [7.088711, 6.006249, 0.42503], [8.679346, 3.904537, 1.128218], [7.094286, 1.772019, 1.664649], [8.658823, 6.690948, 2.486477], [7.10108, 4.581842, 3.42845], [8.697267, 2.2209, 3.733527], [5.581315, 6.803617, 5.011486], [8.717783, 8.383916, 14.762069], [7.132382, 6.221426, 14.262288], [8.726847, 4.145923, 13.441897], [7.137312, 9.100869, 12.711982], [8.719605, 6.95183, 12.055969], [7.135426, 4.84338, 11.342468], [8.720755, 2.723658, 10.603787], [7.136355, 7.668861, 9.946995], [8.719826, 5.549139, 9.208314], [7.135205, 3.440689, 8.494813], [8.721712, 1.29165, 7.8388], [7.142447, 6.246596, 7.108885], [8.716782, 4.171093, 6.288494], [7.133383, 2.008603, 5.788713]]}}, {"cell": "Σ5(210) tilt boundary with one Ti", "site": "in place of one W, 0.1 Å from site 7, 14 neighbours at 2.75–3.30 Å and the next at 4.25", "energy_from_the_grain_eV": -0.035, "k_mesh": [4, 5, 2], "energy_eV": -865456.2163850043, "stress_GPa": [[3.3353, -0.0132, 0.0097], [-0.0132, 5.3498, -0.1911], [0.0097, -0.1911, -0.6161]], "total_site_moment_bohr_magnetons": 0.0, "start_made_by": "relaxation in the learned potential PET-OMat", "start_angstrom": {"symbols": ["W", "W", "W", "W", "W", "W", "W", "W", "W", "W", "W", "W", "W", "W", "W", "W", "W", "W", "W", "W", "W", "W", "W", "W", "W", "W", "Ti", "W", "W", "W", "W", "W", "W", "W", "W", "W", "W", "W", "W", "W", "W", "W", "W", "W", "W", "W", "W", "W", "W", "W", "W", "W", "W", "W", "W", "W", "W", "W", "W", "W", "W", "W", "W", "W", "W", "W", "W", "W", "W", "W", "W", "W", "W", "W", "W", "W", "W", "W", "W", "W", "W", "W", "W", "W"], "cell": [[9.5064, 0.0, 0.0], [0.0, 7.085652, 0.0], [0.0, 3.306638, 20.520443]], "positions": [[3.984195, 3.590025, 15.545623], [0.780947, 8.175255, 16.823008], [2.358793, 5.812303, 17.12481], [0.761043, 3.704469, 18.068952], [2.354618, 8.621734, 18.891478], [0.771873, 6.488352, 19.426701], [2.352607, 4.386017, 20.133169], [0.768292, 6.007857, 0.430159], [2.356251, 3.900842, 1.128832], [0.770083, 1.77187, 1.670816], [2.344733, 6.686794, 2.494202], [0.76777, 4.583369, 3.413979], [2.365047, 2.219403, 3.750192], [8.74682, 6.804965, 5.02051], [2.376404, 8.385067, 14.76765], [0.79077, 6.223758, 14.270337], [2.381548, 4.148323, 13.453652], [0.794814, 9.101489, 12.718839], [2.376569, 6.95063, 12.061406], [0.79344, 4.843513, 11.352558], [2.377865, 2.723157, 10.614308], [0.794637, 7.666474, 9.957993], [2.376956, 5.543571, 9.20467], [0.786881, 3.437566, 8.504801], [2.378526, 1.308254, 7.841888], [0.792449, 6.251707, 7.12319], [2.375751, 4.184572, 6.233803], [0.785236, 1.998899, 5.790824], [7.149385, 3.591923, 15.545493], [3.949146, 8.175255, 16.823008], [5.527567, 5.814069, 17.126517], [3.928422, 3.704469, 18.068952], [5.523105, 8.62291, 18.891268], [3.940628, 6.488352, 19.426701], [5.521261, 4.38767, 20.132262], [3.936921, 6.007857, 0.430159], [5.525008, 3.905651, 1.130939], [3.939152, 1.77187, 1.670816], [5.516947, 6.696958, 2.491359], [3.949815, 4.583369, 3.413979], [5.53348, 2.234298, 3.739786], [2.396185, 6.815326, 5.02798], [5.545696, 8.384542, 14.767845], [3.960731, 6.223758, 14.270337], [5.550469, 4.145917, 13.447669], [3.962237, 9.101489, 12.718839], [5.545256, 6.952211, 12.063255], [3.960471, 4.843513, 11.352558], [5.544567, 2.722202, 10.606894], [3.961092, 7.666474, 9.957993], [5.547342, 5.547582, 9.220159], [3.966256, 3.437566, 8.504801], [5.546431, 1.28214, 7.84581], [3.970646, 6.251707, 7.12319], [5.53669, 4.162633, 6.312776], [3.967571, 1.998899, 5.790824], [0.808174, 3.590025, 15.545623], [7.118247, 8.176591, 16.823025], [8.696418, 5.814069, 17.126517], [7.097933, 3.704807, 18.06801], [8.69253, 8.62291, 18.891268], [7.109451, 6.489301, 19.426943], [8.690352, 4.38767, 20.132262], [7.105807, 6.008344, 0.429678], [8.693893, 3.905651, 1.130939], [7.107818, 1.775106, 1.671201], [8.678918, 6.696958, 2.491359], [7.111993, 4.587702, 3.431104], [8.703013, 2.234298, 3.739786], [5.551949, 6.804965, 5.02051], [8.713511, 8.384542, 14.767845], [7.128951, 6.222144, 14.270629], [8.719026, 4.145917, 13.447669], [7.131726, 9.099553, 12.719145], [8.714281, 6.952211, 12.063255], [7.130156, 4.842185, 11.349598], [8.717562, 2.722202, 10.606894], [7.131065, 7.665858, 9.952987], [8.712969, 5.547582, 9.220159], [7.129769, 3.439093, 8.502454], [8.71702, 1.28214, 7.84581], [7.134748, 6.243519, 7.112249], [8.721211, 4.162633, 6.312776], [7.129604, 2.002658, 5.794537]]}, "relaxed_by_dft_angstrom": {"symbols": ["W", "W", "W", "W", "W", "W", "W", "W", "W", "W", "W", "W", "W", "W", "W", "W", "W", "W", "W", "W", "W", "W", "W", "W", "W", "W", "Ti", "W", "W", "W", "W", "W", "W", "W", "W", "W", "W", "W", "W", "W", "W", "W", "W", "W", "W", "W", "W", "W", "W", "W", "W", "W", "W", "W", "W", "W", "W", "W", "W", "W", "W", "W", "W", "W", "W", "W", "W", "W", "W", "W", "W", "W", "W", "W", "W", "W", "W", "W", "W", "W", "W", "W", "W", "W"], "cell": [[9.5064, 0.0, 0.0], [0.0, 7.085652, 0.0], [0.0, 3.306638, 20.520443]], "positions": [[3.994284, 3.588874, 15.545937], [0.77888, 8.176881, 16.822862], [2.354637, 5.817865, 17.125677], [0.750072, 3.70739, 18.070117], [2.349433, 8.625108, 18.889063], [0.765176, 6.491958, 19.427558], [2.34537, 4.388862, 20.132618], [0.761508, 6.00999, 0.426636], [2.35008, 3.901031, 1.127794], [0.765344, 1.771086, 1.672538], [2.335516, 6.685522, 2.48205], [0.761702, 4.584198, 3.401968], [2.365792, 2.21974, 3.754224], [8.74548, 6.794828, 5.022898], [2.379439, 8.385605, 14.767534], [0.794238, 6.22258, 14.273103], [2.386718, 4.147554, 13.451153], [0.798508, 9.101524, 12.718952], [2.38078, 6.952157, 12.062867], [0.796756, 4.844237, 11.354933], [2.381472, 2.725424, 10.614692], [0.798504, 7.667562, 9.959959], [2.381007, 5.542221, 9.202022], [0.790477, 3.43645, 8.508746], [2.382036, 1.309596, 7.844541], [0.797967, 6.259084, 7.127244], [2.376883, 4.188616, 6.230246], [0.789306, 1.98983, 5.788967], [7.158183, 3.59246, 15.545729], [3.94789, 8.177006, 16.822828], [5.523739, 5.816173, 17.126112], [3.917525, 3.707419, 18.069775], [5.519161, 8.626371, 18.889947], [3.93472, 6.491991, 19.427074], [5.51393, 4.391583, 20.132052], [3.929419, 6.010607, 0.425657], [5.518998, 3.906982, 1.131404], [3.934233, 1.772052, 1.671998], [5.50252, 6.694633, 2.494245], [3.945936, 4.586829, 3.400337], [5.535176, 2.227472, 3.743186], [2.402068, 6.817805, 5.018324], [5.548798, 8.385141, 14.767244], [3.962897, 6.222748, 14.273134], [5.555661, 4.144127, 13.444662], [3.966266, 9.101379, 12.718808], [5.549243, 6.951826, 12.064683], [3.964757, 4.844263, 11.354713], [5.549063, 2.721975, 10.609301], [3.964442, 7.667317, 9.95942], [5.551578, 5.546927, 9.221116], [3.971237, 3.436142, 8.508652], [5.54981, 1.281736, 7.847836], [3.974013, 6.258309, 7.124269], [5.536586, 4.157012, 6.309967], [3.969129, 1.989459, 5.789259], [0.816549, 3.588525, 15.546108], [7.116801, 8.179052, 16.822224], [8.692088, 5.816167, 17.126238], [7.087246, 3.707885, 18.06897], [8.686192, 8.626125, 18.8903], [7.103191, 6.492965, 19.428694], [8.683383, 4.391253, 20.132468], [7.098653, 6.010832, 0.430998], [8.687429, 3.906482, 1.131905], [7.102791, 1.775873, 1.673234], [8.671439, 6.693016, 2.495545], [7.106895, 4.580443, 3.431274], [8.699121, 2.225108, 3.743078], [5.573337, 6.795602, 5.02275], [8.716443, 8.385073, 14.767303], [7.131858, 6.220046, 14.273094], [8.723905, 4.144205, 13.444753], [7.135601, 9.099035, 12.7185], [8.718649, 6.951844, 12.064736], [7.133906, 4.843783, 11.350353], [8.720249, 2.72203, 10.609341], [7.134618, 7.665666, 9.95385], [8.716193, 5.546973, 9.221469], [7.133906, 3.438333, 8.503157], [8.721132, 1.282032, 7.847874], [7.139659, 6.241153, 7.112574], [8.727369, 4.157346, 6.309555], [7.132543, 2.001121, 5.795776]]}}, {"cell": "Σ5(210) tilt boundary with one Ti", "site": "in place of one W, 0.1 Å from site 1, 12 neighbours at 2.52–3.28 Å and the next at 3.88", "energy_from_the_grain_eV": 0.034, "k_mesh": [4, 5, 2], "energy_eV": -865456.1478922175, "stress_GPa": [[3.3856, -0.0052, -0.1128], [-0.0052, 5.1888, -0.5185], [-0.1128, -0.5185, -0.5811]], "total_site_moment_bohr_magnetons": 0.0, "start_made_by": "relaxation in the learned potential PET-OMat", "start_angstrom": {"symbols": ["W", "W", "W", "W", "W", "W", "W", "W", "W", "W", "W", "W", "W", "W", "W", "W", "W", "W", "W", "W", "W", "W", "W", "W", "W", "W", "W", "W", "Ti", "W", "W", "W", "W", "W", "W", "W", "W", "W", "W", "W", "W", "W", "W", "W", "W", "W", "W", "W", "W", "W", "W", "W", "W", "W", "W", "W", "W", "W", "W", "W", "W", "W", "W", "W", "W", "W", "W", "W", "W", "W", "W", "W", "W", "W", "W", "W", "W", "W", "W", "W", "W", "W", "W", "W"], "cell": [[9.5064, 0.0, 0.0], [0.0, 7.085652, 0.0], [0.0, 3.306638, 20.520443]], "positions": [[3.958769, 3.584383, 15.529836], [0.772614, 8.193814, 16.81956], [2.347483, 5.820954, 17.121647], [0.715887, 3.719081, 18.057906], [2.338301, 8.636477, 18.886183], [0.753283, 6.502587, 19.425074], [2.331721, 4.398814, 20.126301], [0.746106, 6.019418, 0.425127], [2.338699, 3.916331, 1.130156], [0.756103, 1.784192, 1.670395], [2.314955, 6.70217, 2.487067], [0.761856, 4.592947, 3.430911], [2.359446, 2.231437, 3.738548], [8.754646, 6.806963, 5.01672], [2.386159, 8.360081, 14.76028], [0.792071, 6.215593, 14.27348], [2.397077, 4.134067, 13.427233], [0.806034, 9.089751, 12.712937], [2.387728, 6.939938, 12.059025], [0.797672, 4.833544, 11.35281], [2.389072, 2.713301, 10.60597], [0.80438, 7.658881, 9.950471], [2.387587, 5.541945, 9.209731], [0.802488, 3.434907, 8.502107], [2.389101, 1.286396, 7.842581], [0.810096, 6.242345, 7.113612], [2.382895, 4.170121, 6.294522], [0.798918, 2.006547, 5.794032], [7.192076, 3.549392, 15.598336], [3.948765, 8.189976, 16.819469], [5.51216, 5.815519, 17.148432], [3.912221, 3.71684, 18.056186], [5.51056, 8.632762, 18.88699], [3.922642, 6.501691, 19.425561], [5.501301, 4.398483, 20.13305], [3.916015, 6.019071, 0.42548], [5.505882, 3.915488, 1.134973], [3.91959, 1.784048, 1.670701], [5.480111, 6.702974, 2.489707], [3.929223, 4.593335, 3.432328], [5.526752, 2.232372, 3.740166], [2.418148, 6.807752, 5.01401], [5.551921, 8.369475, 14.762918], [3.976052, 6.216813, 14.271254], [5.565828, 4.140656, 13.458312], [3.975082, 9.089551, 12.712512], [5.559099, 6.945101, 12.055189], [3.978289, 4.833429, 11.352814], [5.559084, 2.714692, 10.609398], [3.972724, 7.658782, 9.950193], [5.557288, 5.541638, 9.213651], [3.971716, 3.434789, 8.501986], [5.557507, 1.286603, 7.843394], [3.978819, 6.242093, 7.112584], [5.551541, 4.170348, 6.295816], [3.96765, 2.006188, 5.793935], [0.895426, 3.588111, 15.534745], [7.112203, 8.127355, 16.813526], [8.688912, 5.82003, 17.151658], [7.068561, 3.727245, 18.12128], [8.671329, 8.634425, 18.88555], [7.09123, 6.512205, 19.449007], [8.668531, 4.39903, 20.134635], [7.084439, 6.015588, 0.437915], [8.678013, 3.915845, 1.134691], [7.091103, 1.782076, 1.675479], [8.655579, 6.702774, 2.490285], [7.098832, 4.591583, 3.435942], [8.698478, 2.231862, 3.740027], [5.591553, 6.807382, 5.016096], [8.727728, 8.364667, 14.761494], [7.137514, 6.204246, 14.243731], [8.736023, 4.139543, 13.458648], [7.143926, 9.103382, 12.730377], [8.722725, 6.944373, 12.054421], [7.140952, 4.831781, 11.346543], [8.725476, 2.714759, 10.609366], [7.141698, 7.66288, 9.953623], [8.724115, 5.54144, 9.213704], [7.140251, 3.434219, 8.499912], [8.72681, 1.286678, 7.84355], [7.147629, 6.243551, 7.116063], [8.720645, 4.170419, 6.295789], [7.136578, 2.007161, 5.793098]]}, "relaxed_by_dft_angstrom": {"symbols": ["W", "W", "W", "W", "W", "W", "W", "W", "W", "W", "W", "W", "W", "W", "W", "W", "W", "W", "W", "W", "W", "W", "W", "W", "W", "W", "W", "W", "Ti", "W", "W", "W", "W", "W", "W", "W", "W", "W", "W", "W", "W", "W", "W", "W", "W", "W", "W", "W", "W", "W", "W", "W", "W", "W", "W", "W", "W", "W", "W", "W", "W", "W", "W", "W", "W", "W", "W", "W", "W", "W", "W", "W", "W", "W", "W", "W", "W", "W", "W", "W", "W", "W", "W", "W"], "cell": [[9.5064, 0.0, 0.0], [0.0, 7.085652, 0.0], [0.0, 3.306638, 20.520443]], "positions": [[3.956373, 3.577651, 15.521542], [0.767284, 8.192144, 16.817898], [2.343759, 5.834081, 17.123602], [0.702519, 3.725105, 18.057904], [2.330357, 8.64727, 18.883306], [0.746113, 6.509733, 19.425052], [2.323446, 4.406034, 20.128958], [0.737236, 6.023106, 0.424533], [2.33008, 3.920913, 1.129924], [0.748177, 1.78339, 1.671314], [2.298918, 6.700929, 2.492968], [0.756243, 4.590074, 3.430899], [2.358903, 2.230488, 3.737623], [8.782027, 6.806142, 5.015399], [2.385818, 8.362036, 14.758286], [0.797995, 6.21023, 14.273448], [2.398402, 4.129902, 13.418321], [0.809803, 9.086947, 12.711453], [2.391519, 6.940115, 12.05765], [0.80007, 4.83272, 11.352917], [2.393362, 2.711655, 10.602833], [0.809745, 7.657712, 9.950039], [2.392718, 5.540795, 9.207928], [0.807771, 3.435636, 8.501532], [2.396372, 1.285072, 7.842898], [0.820871, 6.242142, 7.113569], [2.390053, 4.167006, 6.291694], [0.806705, 2.005605, 5.796313], [7.183365, 3.540639, 15.631661], [3.945874, 8.194872, 16.81759], [5.508594, 5.827363, 17.149503], [3.907885, 3.726029, 18.046023], [5.505292, 8.643355, 18.886754], [3.915726, 6.509493, 19.423518], [5.492778, 4.407648, 20.133211], [3.905559, 6.023317, 0.424063], [5.496505, 3.9188, 1.136455], [3.910252, 1.784088, 1.670704], [5.463122, 6.703151, 2.490387], [3.923032, 4.588836, 3.432032], [5.524811, 2.22985, 3.741923], [2.437428, 6.806726, 5.017899], [5.552239, 8.364439, 14.760438], [3.972738, 6.211113, 14.268438], [5.570524, 4.130258, 13.446565], [3.975952, 9.086304, 12.708314], [5.563544, 6.94114, 12.055653], [3.982704, 4.83279, 11.34979], [5.564161, 2.712375, 10.606492], [3.978437, 7.657331, 9.947743], [5.563155, 5.54068, 9.21166], [3.977861, 3.43552, 8.500536], [5.56502, 1.286582, 7.842472], [3.989598, 6.241624, 7.110501], [5.558942, 4.169299, 6.290708], [3.974314, 2.003837, 5.795962], [0.906684, 3.584198, 15.539221], [7.107931, 8.103639, 16.812891], [8.684428, 5.832394, 17.148245], [7.065364, 3.726811, 18.142771], [8.659185, 8.644115, 18.882729], [7.084254, 6.517117, 19.457999], [8.660689, 4.407567, 20.136581], [7.074563, 6.016098, 0.442495], [8.670463, 3.918689, 1.135369], [7.082116, 1.782807, 1.681451], [8.636878, 6.702288, 2.492414], [7.092862, 4.586576, 3.442879], [8.698585, 2.229482, 3.74186], [5.613795, 6.807085, 5.014225], [8.725342, 8.362354, 14.760261], [7.141121, 6.201178, 14.246278], [8.734265, 4.13034, 13.458416], [7.146244, 9.099424, 12.727104], [8.725809, 6.940461, 12.055967], [7.14539, 4.832081, 11.343732], [8.729691, 2.71326, 10.608559], [7.14728, 7.660724, 9.951972], [8.729769, 5.540927, 9.212289], [7.146231, 3.434057, 8.498092], [8.734586, 1.287163, 7.843299], [7.15854, 6.243867, 7.11547], [8.72718, 4.169624, 6.291144], [7.144162, 2.005041, 5.794205]]}}, {"cell": "Σ5(210) tilt boundary with one Ti", "site": "in place of one W, 0.1 Å from site 11, 14 neighbours at 2.67–3.25 Å and the next at 4.20", "energy_from_the_grain_eV": 0.098, "k_mesh": [4, 5, 2], "energy_eV": -865456.08273449, "stress_GPa": [[3.7288, -0.0009, 0.0565], [-0.0009, 5.4688, -0.1951], [0.0565, -0.1951, -0.0836]], "total_site_moment_bohr_magnetons": 0.0, "start_made_by": "relaxation in the learned potential PET-OMat", "start_angstrom": {"symbols": ["W", "W", "W", "W", "W", "W", "W", "W", "W", "W", "W", "W", "W", "W", "W", "W", "W", "W", "W", "W", "W", "W", "W", "W", "W", "W", "W", "W", "W", "W", "W", "W", "W", "W", "W", "W", "W", "W", "W", "W", "W", "W", "W", "W", "W", "W", "W", "W", "W", "W", "W", "W", "Ti", "W", "W", "W", "W", "W", "W", "W", "W", "W", "W", "W", "W", "W", "W", "W", "W", "W", "W", "W", "W", "W", "W", "W", "W", "W", "W", "W", "W", "W", "W", "W"], "cell": [[9.5064, 0.0, 0.0], [0.0, 7.085652, 0.0], [0.0, 3.306638, 20.520443]], "positions": [[4.007164, 3.590207, 15.54578], [0.777932, 8.179126, 16.822888], [2.347999, 5.816458, 17.128742], [0.734159, 3.70861, 18.069947], [2.340922, 8.626508, 18.8934], [0.756441, 6.493626, 19.429395], [2.333969, 4.392758, 20.136093], [0.749965, 6.011496, 0.43393], [2.341732, 3.911029, 1.137621], [0.755865, 1.779111, 1.673659], [2.321196, 6.701757, 2.493384], [0.763364, 4.587613, 3.436841], [2.364751, 2.234799, 3.747639], [8.774118, 6.807204, 5.016389], [2.385213, 8.379044, 14.763578], [0.799686, 6.218418, 14.268065], [2.395289, 4.142915, 13.445915], [0.80468, 9.095486, 12.714696], [2.389769, 6.946836, 12.050405], [0.80224, 4.836973, 11.344786], [2.387592, 2.716219, 10.608259], [0.802854, 7.66316, 9.949215], [2.390488, 5.536604, 9.208319], [0.801453, 3.435397, 8.500443], [2.398058, 1.286158, 7.843119], [0.808025, 6.243182, 7.119427], [2.381211, 4.171809, 6.296331], [0.797968, 2.007934, 5.798283], [7.175811, 3.590446, 15.545925], [3.946031, 8.178232, 16.823204], [5.516788, 5.817044, 17.128238], [3.90253, 3.70871, 18.069659], [5.509872, 8.626557, 18.892932], [3.9251, 6.493766, 19.430727], [5.50316, 4.392528, 20.134518], [3.919541, 6.013188, 0.433736], [5.510264, 3.911635, 1.136731], [3.926442, 1.780337, 1.674831], [5.488024, 6.69876, 2.49429], [3.932195, 4.59535, 3.443295], [5.528804, 2.23542, 3.744984], [2.394728, 6.806577, 5.017459], [5.553805, 8.380372, 14.766802], [3.968707, 6.218971, 14.268104], [5.564065, 4.139694, 13.444839], [3.973975, 9.095806, 12.717202], [5.555175, 6.945618, 12.059936], [3.97277, 4.835684, 11.349461], [5.556473, 2.712434, 10.596838], [3.971966, 7.657902, 9.951228], [5.555049, 5.551138, 9.204706], [3.967241, 3.436455, 8.503354], [5.556654, 1.28496, 7.831141], [3.973209, 6.234771, 7.096915], [5.550178, 4.152159, 6.304584], [3.961245, 2.003352, 5.791582], [0.838052, 3.589766, 15.545605], [7.11604, 8.178927, 16.823179], [8.685721, 5.816877, 17.129034], [7.07215, 3.708788, 18.069776], [8.678985, 8.626563, 18.893327], [7.094141, 6.493803, 19.430532], [8.672384, 4.392802, 20.136095], [7.086918, 6.013132, 0.433394], [8.678768, 3.910956, 1.13751], [7.091679, 1.780389, 1.674849], [8.654052, 6.701373, 2.492795], [7.100509, 4.594924, 3.443043], [8.69289, 2.235142, 3.747653], [5.583553, 6.82583, 5.029035], [8.722628, 8.379029, 14.763604], [7.1371, 6.218714, 14.268608], [8.732983, 4.142856, 13.445839], [7.141676, 9.095602, 12.71718], [8.720815, 6.94678, 12.050743], [7.138052, 4.83572, 11.349645], [8.725448, 2.716293, 10.608141], [7.140545, 7.657844, 9.951222], [8.719537, 5.537013, 9.208287], [7.142239, 3.436625, 8.50363], [8.715108, 1.286327, 7.843258], [7.14952, 6.235201, 7.096829], [8.719485, 4.172146, 6.29595], [7.140588, 2.003729, 5.792186]]}, "relaxed_by_dft_angstrom": {"symbols": ["W", "W", "W", "W", "W", "W", "W", "W", "W", "W", "W", "W", "W", "W", "W", "W", "W", "W", "W", "W", "W", "W", "W", "W", "W", "W", "W", "W", "W", "W", "W", "W", "W", "W", "W", "W", "W", "W", "W", "W", "W", "W", "W", "W", "W", "W", "W", "W", "W", "W", "W", "W", "Ti", "W", "W", "W", "W", "W", "W", "W", "W", "W", "W", "W", "W", "W", "W", "W", "W", "W", "W", "W", "W", "W", "W", "W", "W", "W", "W", "W", "W", "W", "W", "W"], "cell": [[9.5064, 0.0, 0.0], [0.0, 7.085652, 0.0], [0.0, 3.306638, 20.520443]], "positions": [[4.153606, 3.592197, 15.568676], [0.744932, 8.169472, 16.821668], [2.285422, 5.831926, 17.12715], [0.579064, 3.710293, 18.069333], [2.242979, 8.635152, 18.887571], [0.659737, 6.499424, 19.433544], [2.220218, 4.398305, 20.133054], [0.635305, 6.014083, 0.432446], [2.244887, 3.914501, 1.131203], [0.659017, 1.779766, 1.672718], [2.162612, 6.702718, 2.495928], [0.704678, 4.575633, 3.441934], [2.330643, 2.238748, 3.745433], [8.915821, 6.79711, 4.989653], [2.427126, 8.383318, 14.758241], [0.842433, 6.207257, 14.272212], [2.473464, 4.137524, 13.443253], [0.867136, 9.095023, 12.714366], [2.447064, 6.944181, 12.052315], [0.860256, 4.83803, 11.343688], [2.449299, 2.717206, 10.608661], [0.864887, 7.662079, 9.94852], [2.446185, 5.536166, 9.209138], [0.859406, 3.435396, 8.496843], [2.462423, 1.284571, 7.842842], [0.885402, 6.24124, 7.111704], [2.425104, 4.171242, 6.295412], [0.842121, 1.993083, 5.801571], [7.328415, 3.592996, 15.567358], [3.913144, 8.166785, 16.821374], [5.454008, 5.832233, 17.124228], [3.748476, 3.709663, 18.070209], [5.411296, 8.634729, 18.888622], [3.828484, 6.499046, 19.436179], [5.388498, 4.398921, 20.133742], [3.805509, 6.014848, 0.437475], [5.414037, 3.915123, 1.134468], [3.829523, 1.778767, 1.677925], [5.339522, 6.700281, 2.502026], [3.872463, 4.578834, 3.444192], [5.50634, 2.235281, 3.745695], [2.565877, 6.797466, 4.995645], [5.595811, 8.384426, 14.760977], [4.009826, 6.209865, 14.27002], [5.642602, 4.137118, 13.446255], [4.036428, 9.096531, 12.717136], [5.613279, 6.943287, 12.06112], [4.030503, 4.836333, 11.3516], [5.618594, 2.713581, 10.598676], [4.030609, 7.657091, 9.958082], [5.613921, 5.551517, 9.203585], [4.023947, 3.440847, 8.505526], [5.620007, 1.28798, 7.8381], [4.049706, 6.234971, 7.108709], [5.59897, 4.154026, 6.303527], [4.000968, 2.004599, 5.79282], [0.986958, 3.597812, 15.569292], [7.082403, 8.168288, 16.821163], [8.622556, 5.832765, 17.126905], [6.914663, 3.709636, 18.069588], [8.580052, 8.635079, 18.887684], [6.996511, 6.499621, 19.435436], [8.557106, 4.399305, 20.129767], [6.972531, 6.015636, 0.435442], [8.582464, 3.915586, 1.130447], [6.997771, 1.781331, 1.676918], [8.505469, 6.703324, 2.490951], [7.040943, 4.578257, 3.446907], [8.668087, 2.244289, 3.746007], [5.703364, 6.816524, 5.013581], [8.764563, 8.382942, 14.758715], [7.180765, 6.210742, 14.269612], [8.811062, 4.137164, 13.442296], [7.204579, 9.095616, 12.716339], [8.778972, 6.944466, 12.051233], [7.197975, 4.836145, 11.350826], [8.787657, 2.716871, 10.607462], [7.205216, 7.656056, 9.954115], [8.779874, 5.535992, 9.207235], [7.202566, 3.440191, 8.504319], [8.777559, 1.282429, 7.84238], [7.228121, 6.236139, 7.094735], [8.766761, 4.168293, 6.295033], [7.186931, 1.998165, 5.795985]]}}], "run_times": ["r²SCAN equation of state in the DFT code (1 atoms): 12 s on 16 vCPUs (Intel Xeon).", "vibrations with the learned potential PET-OMat (128 atoms): 84 s on 16 vCPUs (AMD EPYC).", "search for sites, and vibrations, with the learned potential PET-OMat, 4 runs (84 to 128 atoms): 113 to 164 s each on 16 vCPUs (AMD EPYC).", "r²SCAN relaxation, 10 runs (84 to 128 atoms): 60 to 1,314 s each on 16 vCPUs (AMD EPYC, Intel Xeon).", "search for the boundary's structure with the learned potential PET-OMat, 3 runs (84 to 108 atoms): 39 to 58 s each on 16 vCPUs (AMD EPYC, Intel Xeon).", "r²SCAN relaxation, 4 runs (96 atoms): 114 to 194 s each on 60 vCPUs (AMD EPYC)."]}